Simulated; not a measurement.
{"material": "Te in Ag at 800 K", "family": "solutes at the grain boundaries of a chip's metals", "design": {"metal": "Ag", "solute": "Te", "kelvin": 800}, "subject": "A solute's segregation to high-angle grain boundaries of a metal", "method": "The DFT code: r²SCAN with PAW at 420 eV and Gaussian smearing of 0.2 eV, extrapolated to none, with spin where the host is Ni, and a starting spin on solutes that may keep one. One solute lies in a cube of 108 atoms, or at one of three high-angle boundaries in a periodic bicrystal of 88 to 100. The learned potential PET-OMat (or PET-MAD, for O and F in Ni) picks up to four sites at each, and DFT relaxes them. The boundaries' widths, the harmonic vibrations and the thermal expansion come from such a potential. White and Coghlan's isotherm combines the sites. Each energy is corrected, from DFT's stress, for the strain that the cell would release if the grain could swell or the boundary widen. The boundary's stiffness is the potential's.", "check_against_measurements": {"summary": "Fourteen pairs, eleven in Cu or Ni and one each in Al, Pt and Nb, were compared with tracer diffusion, Auger spectra, microanalysis and boundary energies (among them Divinski and co-workers' on Ag, Bi, Ge and Ni in Cu), whose methods can differ by 0.3 eV, and by 0.9 for Fe in Cu. The change between two solutes, which was tested only in Cu and Ni, was 0.28 eV off, against 0.46 for predicting no change (in Cu alone, 0.27 against 0.34), with 17 of 18 large changes in the right direction, and our values were on average 0.2 eV too strong, and up to 0.5, or 0.7 for Co in Nb, a metal that isn't offered because one of our boundaries in it is unsound. The measured values were about 0.6 of ours, so the error grows with the strength, and none stronger than −1.1 eV was checked outside Fe. In Fe, which isn't offered, ten pairs did worse than predicting no change (0.55 against 0.35). Six more pairs, whose measurements are probably only bounds, came out 0.2 to 0.7 eV stronger than those, and nothing checks a solute in Ag, the deepest site or the added volume. The clean boundaries' energies, which the reports print, failed a check against hot metals (0.92 J/m² in Cu, against 0.63).", "properties": {"free energy of segregation to the boundaries": {"bar": "missed, with an error in a change of 0.28 eV on the fourteen pairs that we picked after seeing the measurements and before calculating, which is just at the bar and beats the 0.46 of predicting no change, and of 0.47 eV, with 12 of 18 large changes in the right direction, under the rules as first written, where predicting no change gives 0.39", "least_change_taken_as_resolved": "0.55 eV"}}, "failed": {"a clean boundary's energy": "an error in a change of 0.60 in the logarithm, against a bar of 0.30 and 0.50 for predicting no change"}}, "limits": "Three ordered boundaries stand for a polycrystal's. The sites fill independently, so solutes neither attract nor repel one another, beyond their own images 7 to 10 Å away. Whether the solute would dissolve or precipitate isn't tested. A site is set aside if the boundary rebuilds around it and stays so without the solute. In the small cell one grain can slide about 1 Å towards a solute. Such sites are kept, and their number is rough. A solute with no preference comes out near −0.05 eV, since the sites that are counted can make several monolayers. A solute with spin starts from one state in each cell, and no lower one is sought. In test cells of non-magnetic metals, of which only Cu's had a grain boundary, other starts lowered none by more than 0.13 eV, except Co in Au (0.7 eV).", "values": [{"property": "volume that one dissolved atom adds", "value": 11.681, "unit": "Å³"}, {"property": "free energy of segregation to the boundaries", "value": -0.304, "unit": "eV"}, {"property": "segregation energy at the deepest site that was calculated", "value": -0.598, "unit": "eV"}], "free_energy_of_segregation_eV_by_kelvin": {"400": -0.42, "500": -0.389, "600": -0.36, "700": -0.331, "800": -0.304, "900": -0.278}, "report": "Ag is fcc here, with a = 4.105 Å and a bulk modulus of 102 GPa.\nIn the grain, Te (in place of one Ag, 12 neighbours at 2.99 Å and the next at 4.13) changes the volume by +11.68 Å³, or +68% of one Ag atom's. The learned potential PET-OMat relaxed that cell, and r²SCAN's forces on it were too small to ask for a further step.\nThe energy to move one Te from the grain to each site, without vibrations, so that a negative one attracts it. The learned potential PET-OMat picked and first relaxed these sites, and r²SCAN in the DFT code relaxed them further wherever its forces asked for that. A site's number names a place in that clean boundary, and is the same for every solute in this metal. Its count can take in other sites that are nearly alike.\n  Σ5(210) tilt, clean 0.58 J/m² at 0 K:\n    -0.60 eV, counted as 10.6 sites/nm² (in place of one Ag, 0.2 Å from site 1, with like sites only 2.62 Å apart, 10 neighbours at 2.67–3.35 Å and the next at 3.93)\n    -0.55 eV, counted as 5.3 sites/nm² (in place of one Ag, 0.0 Å from site 3, 12 neighbours at 3.06–3.20 Å and the next at 4.10)\n    -0.37 eV, counted as 10.6 sites/nm² (in place of one Ag, 0.6 Å from site 2, 5 neighbours at 2.86–2.91 Å and the next at 3.17)\n  Σ9(221) tilt, clean 0.45 J/m² at 0 K:\n    -0.24 eV, counted as 7.9 sites/nm² (in place of one Ag, 0.0 Å from site 1, with like sites only 2.90 Å apart, 10 neighbours at 2.81–3.00 Å and the next at 3.99)\n    -0.19 eV, counted as 7.9 sites/nm² (in place of one Ag, 0.2 Å from site 5, with like sites only 2.90 Å apart, 12 neighbours at 2.89–3.37 Å and the next at 3.90)\n    -0.18 eV, counted as 7.9 sites/nm² (in place of one Ag, 0.1 Å from site 2, with like sites only 2.90 Å apart, 10 neighbours at 2.77–3.06 Å and the next at 3.61)\n  Σ5(100) twist, clean 0.47 J/m² at 0 K:\n    -0.53 eV, counted as 4.7 sites/nm² (in place of one Ag, 0.1 Å from site 2, 12 neighbours at 3.01–3.19 Å and the next at 4.07)\n    -0.46 eV, counted as 19.0 sites/nm² (in place of one Ag, 0.2 Å from site 1, with like sites only 2.71 Å apart, 10 neighbours at 2.76–3.22 Å and the next at 3.65)\n    -0.05 eV, counted as 19.0 sites/nm² (in place of one Ag, 0.1 Å from site 3, with like sites only 2.85 Å apart, 12 neighbours at 2.89–3.12 Å and the next at 3.96)\nTo the three boundaries together, at 800 K and a quarter of a monolayer, the free energy of segregation is -0.30 eV. It would be -0.53 without the vibrations and thermal expansion, which are the learned potential's, on the structures that it relaxed.", "cells": [{"cell": "clean grain", "dft_version": "0.2.0", "k_mesh": [6, 6, 6], "energy_eV": -821225.5032094361, "stress_GPa": [[0.0319, -0.0, 0.0], [-0.0, 0.0319, -0.0], [0.0, -0.0, 0.0319]], "total_site_moment_bohr_magnetons": 0.0, "start_made_by": "the ideal lattice", "start_angstrom": {"symbols": ["Ag", "Ag", "Ag", "Ag", "Ag", "Ag", "Ag", "Ag", "Ag", "Ag", "Ag", "Ag", "Ag", "Ag", "Ag", "Ag", "Ag", "Ag", "Ag", "Ag", "Ag", "Ag", "Ag", "Ag", "Ag", "Ag", "Ag", "Ag", "Ag", "Ag", "Ag", "Ag", "Ag", "Ag", "Ag", "Ag", "Ag", "Ag", "Ag", "Ag", "Ag", "Ag", "Ag", "Ag", "Ag", "Ag", "Ag", "Ag", "Ag", "Ag", "Ag", "Ag", "Ag", "Ag", "Ag", "Ag", "Ag", "Ag", "Ag", "Ag", "Ag", "Ag", "Ag", "Ag", "Ag", "Ag", "Ag", "Ag", "Ag", "Ag", "Ag", "Ag", "Ag", "Ag", "Ag", "Ag", "Ag", "Ag", "Ag", "Ag", "Ag", "Ag", "Ag", "Ag", "Ag", "Ag", "Ag", "Ag", "Ag", "Ag", "Ag", "Ag", "Ag", "Ag", "Ag", "Ag", "Ag", "Ag", "Ag", "Ag", "Ag", "Ag", "Ag", "Ag", "Ag", "Ag", "Ag", "Ag"], "cell": [[12.3144, 0.0, 0.0], [0.0, 12.3144, 0.0], [0.0, 0.0, 12.3144]], "positions": [[0.0, 0.0, 0.0], [0.0, 2.0524, 2.0524], [2.0524, 0.0, 2.0524], [2.0524, 2.0524, 0.0], [0.0, 0.0, 4.1048], [0.0, 2.0524, 6.1572], [2.0524, 0.0, 6.1572], [2.0524, 2.0524, 4.1048], [0.0, 0.0, 8.2096], [0.0, 2.0524, 10.262], [2.0524, 0.0, 10.262], [2.0524, 2.0524, 8.2096], [0.0, 4.1048, 0.0], [0.0, 6.1572, 2.0524], [2.0524, 4.1048, 2.0524], [2.0524, 6.1572, 0.0], [0.0, 4.1048, 4.1048], [0.0, 6.1572, 6.1572], [2.0524, 4.1048, 6.1572], [2.0524, 6.1572, 4.1048], [0.0, 4.1048, 8.2096], [0.0, 6.1572, 10.262], [2.0524, 4.1048, 10.262], [2.0524, 6.1572, 8.2096], [0.0, 8.2096, 0.0], [0.0, 10.262, 2.0524], [2.0524, 8.2096, 2.0524], [2.0524, 10.262, 0.0], [0.0, 8.2096, 4.1048], [0.0, 10.262, 6.1572], [2.0524, 8.2096, 6.1572], [2.0524, 10.262, 4.1048], [0.0, 8.2096, 8.2096], [0.0, 10.262, 10.262], [2.0524, 8.2096, 10.262], [2.0524, 10.262, 8.2096], [4.1048, 0.0, 0.0], [4.1048, 2.0524, 2.0524], [6.1572, 0.0, 2.0524], [6.1572, 2.0524, 0.0], [4.1048, 0.0, 4.1048], [4.1048, 2.0524, 6.1572], [6.1572, 0.0, 6.1572], [6.1572, 2.0524, 4.1048], [4.1048, 0.0, 8.2096], [4.1048, 2.0524, 10.262], [6.1572, 0.0, 10.262], [6.1572, 2.0524, 8.2096], [4.1048, 4.1048, 0.0], [4.1048, 6.1572, 2.0524], [6.1572, 4.1048, 2.0524], [6.1572, 6.1572, 0.0], [4.1048, 4.1048, 4.1048], [4.1048, 6.1572, 6.1572], [6.1572, 4.1048, 6.1572], [6.1572, 6.1572, 4.1048], [4.1048, 4.1048, 8.2096], [4.1048, 6.1572, 10.262], [6.1572, 4.1048, 10.262], [6.1572, 6.1572, 8.2096], [4.1048, 8.2096, 0.0], [4.1048, 10.262, 2.0524], [6.1572, 8.2096, 2.0524], [6.1572, 10.262, 0.0], [4.1048, 8.2096, 4.1048], [4.1048, 10.262, 6.1572], [6.1572, 8.2096, 6.1572], [6.1572, 10.262, 4.1048], [4.1048, 8.2096, 8.2096], [4.1048, 10.262, 10.262], [6.1572, 8.2096, 10.262], [6.1572, 10.262, 8.2096], [8.2096, 0.0, 0.0], [8.2096, 2.0524, 2.0524], [10.262, 0.0, 2.0524], [10.262, 2.0524, 0.0], [8.2096, 0.0, 4.1048], [8.2096, 2.0524, 6.1572], [10.262, 0.0, 6.1572], [10.262, 2.0524, 4.1048], [8.2096, 0.0, 8.2096], [8.2096, 2.0524, 10.262], [10.262, 0.0, 10.262], [10.262, 2.0524, 8.2096], [8.2096, 4.1048, 0.0], [8.2096, 6.1572, 2.0524], [10.262, 4.1048, 2.0524], [10.262, 6.1572, 0.0], [8.2096, 4.1048, 4.1048], [8.2096, 6.1572, 6.1572], [10.262, 4.1048, 6.1572], [10.262, 6.1572, 4.1048], [8.2096, 4.1048, 8.2096], [8.2096, 6.1572, 10.262], [10.262, 4.1048, 10.262], [10.262, 6.1572, 8.2096], [8.2096, 8.2096, 0.0], [8.2096, 10.262, 2.0524], [10.262, 8.2096, 2.0524], [10.262, 10.262, 0.0], [8.2096, 8.2096, 4.1048], [8.2096, 10.262, 6.1572], [10.262, 8.2096, 6.1572], [10.262, 10.262, 4.1048], [8.2096, 8.2096, 8.2096], [8.2096, 10.262, 10.262], [10.262, 8.2096, 10.262], [10.262, 10.262, 8.2096]]}, "relaxed_by_dft_angstrom": {"symbols": ["Ag", "Ag", "Ag", "Ag", "Ag", "Ag", "Ag", "Ag", "Ag", "Ag", "Ag", "Ag", "Ag", "Ag", "Ag", "Ag", "Ag", "Ag", "Ag", "Ag", "Ag", "Ag", "Ag", "Ag", "Ag", "Ag", "Ag", "Ag", "Ag", "Ag", "Ag", "Ag", "Ag", "Ag", "Ag", "Ag", "Ag", "Ag", "Ag", "Ag", "Ag", "Ag", "Ag", "Ag", "Ag", "Ag", "Ag", "Ag", "Ag", "Ag", "Ag", "Ag", "Ag", "Ag", "Ag", "Ag", "Ag", "Ag", "Ag", "Ag", "Ag", "Ag", "Ag", "Ag", "Ag", "Ag", "Ag", "Ag", "Ag", "Ag", "Ag", "Ag", "Ag", "Ag", "Ag", "Ag", "Ag", "Ag", "Ag", "Ag", "Ag", "Ag", "Ag", "Ag", "Ag", "Ag", "Ag", "Ag", "Ag", "Ag", "Ag", "Ag", "Ag", "Ag", "Ag", "Ag", "Ag", "Ag", "Ag", "Ag", "Ag", "Ag", "Ag", "Ag", "Ag", "Ag", "Ag", "Ag"], "cell": [[12.3144, 0.0, 0.0], [0.0, 12.3144, 0.0], [0.0, 0.0, 12.3144]], "positions": [[0.0, 0.0, 0.0], [0.0, 2.0524, 2.0524], [2.0524, 0.0, 2.0524], [2.0524, 2.0524, 0.0], [0.0, 0.0, 4.1048], [0.0, 2.0524, 6.1572], [2.0524, 0.0, 6.1572], [2.0524, 2.0524, 4.1048], [0.0, 0.0, 8.2096], [0.0, 2.0524, 10.262], [2.0524, 0.0, 10.262], [2.0524, 2.0524, 8.2096], [0.0, 4.1048, 0.0], [0.0, 6.1572, 2.0524], [2.0524, 4.1048, 2.0524], [2.0524, 6.1572, 0.0], [0.0, 4.1048, 4.1048], [0.0, 6.1572, 6.1572], [2.0524, 4.1048, 6.1572], [2.0524, 6.1572, 4.1048], [0.0, 4.1048, 8.2096], [0.0, 6.1572, 10.262], [2.0524, 4.1048, 10.262], [2.0524, 6.1572, 8.2096], [0.0, 8.2096, 0.0], [0.0, 10.262, 2.0524], [2.0524, 8.2096, 2.0524], [2.0524, 10.262, 0.0], [0.0, 8.2096, 4.1048], [0.0, 10.262, 6.1572], [2.0524, 8.2096, 6.1572], [2.0524, 10.262, 4.1048], [0.0, 8.2096, 8.2096], [0.0, 10.262, 10.262], [2.0524, 8.2096, 10.262], [2.0524, 10.262, 8.2096], [4.1048, 0.0, 0.0], [4.1048, 2.0524, 2.0524], [6.1572, 0.0, 2.0524], [6.1572, 2.0524, 0.0], [4.1048, 0.0, 4.1048], [4.1048, 2.0524, 6.1572], [6.1572, 0.0, 6.1572], [6.1572, 2.0524, 4.1048], [4.1048, 0.0, 8.2096], [4.1048, 2.0524, 10.262], [6.1572, 0.0, 10.262], [6.1572, 2.0524, 8.2096], [4.1048, 4.1048, 0.0], [4.1048, 6.1572, 2.0524], [6.1572, 4.1048, 2.0524], [6.1572, 6.1572, 0.0], [4.1048, 4.1048, 4.1048], [4.1048, 6.1572, 6.1572], [6.1572, 4.1048, 6.1572], [6.1572, 6.1572, 4.1048], [4.1048, 4.1048, 8.2096], [4.1048, 6.1572, 10.262], [6.1572, 4.1048, 10.262], [6.1572, 6.1572, 8.2096], [4.1048, 8.2096, 0.0], [4.1048, 10.262, 2.0524], [6.1572, 8.2096, 2.0524], [6.1572, 10.262, 0.0], [4.1048, 8.2096, 4.1048], [4.1048, 10.262, 6.1572], [6.1572, 8.2096, 6.1572], [6.1572, 10.262, 4.1048], [4.1048, 8.2096, 8.2096], [4.1048, 10.262, 10.262], [6.1572, 8.2096, 10.262], [6.1572, 10.262, 8.2096], [8.2096, 0.0, 0.0], [8.2096, 2.0524, 2.0524], [10.262, 0.0, 2.0524], [10.262, 2.0524, 0.0], [8.2096, 0.0, 4.1048], [8.2096, 2.0524, 6.1572], [10.262, 0.0, 6.1572], [10.262, 2.0524, 4.1048], [8.2096, 0.0, 8.2096], [8.2096, 2.0524, 10.262], [10.262, 0.0, 10.262], [10.262, 2.0524, 8.2096], [8.2096, 4.1048, 0.0], [8.2096, 6.1572, 2.0524], [10.262, 4.1048, 2.0524], [10.262, 6.1572, 0.0], [8.2096, 4.1048, 4.1048], [8.2096, 6.1572, 6.1572], [10.262, 4.1048, 6.1572], [10.262, 6.1572, 4.1048], [8.2096, 4.1048, 8.2096], [8.2096, 6.1572, 10.262], [10.262, 4.1048, 10.262], [10.262, 6.1572, 8.2096], [8.2096, 8.2096, 0.0], [8.2096, 10.262, 2.0524], [10.262, 8.2096, 2.0524], [10.262, 10.262, 0.0], [8.2096, 8.2096, 4.1048], [8.2096, 10.262, 6.1572], [10.262, 8.2096, 6.1572], [10.262, 10.262, 4.1048], [8.2096, 8.2096, 8.2096], [8.2096, 10.262, 10.262], [10.262, 8.2096, 10.262], [10.262, 10.262, 8.2096]]}}, {"cell": "grain with one Te", "site": "in place of one Ag, 12 neighbours at 2.99 Å and the next at 4.13", "energy_from_the_grain_eV": 0.0, "k_mesh": [6, 6, 6], "energy_eV": -820616.0522627154, "stress_GPa": [[-0.6074, -0.0, -0.0], [-0.0, -0.6074, -0.0], [-0.0, -0.0, -0.6074]], "total_site_moment_bohr_magnetons": 0.0, "start_made_by": "relaxation in the learned potential PET-OMat", "start_angstrom": {"symbols": ["Te", "Ag", "Ag", "Ag", "Ag", "Ag", "Ag", "Ag", "Ag", "Ag", "Ag", "Ag", "Ag", "Ag", "Ag", "Ag", "Ag", "Ag", "Ag", "Ag", "Ag", "Ag", "Ag", "Ag", "Ag", "Ag", "Ag", "Ag", "Ag", "Ag", "Ag", "Ag", "Ag", "Ag", "Ag", "Ag", "Ag", "Ag", "Ag", "Ag", "Ag", "Ag", "Ag", "Ag", "Ag", "Ag", "Ag", "Ag", "Ag", "Ag", "Ag", "Ag", "Ag", "Ag", "Ag", "Ag", "Ag", "Ag", "Ag", "Ag", "Ag", "Ag", "Ag", "Ag", "Ag", "Ag", "Ag", "Ag", "Ag", "Ag", "Ag", "Ag", "Ag", "Ag", "Ag", "Ag", "Ag", "Ag", "Ag", "Ag", "Ag", "Ag", "Ag", "Ag", "Ag", "Ag", "Ag", "Ag", "Ag", "Ag", "Ag", "Ag", "Ag", "Ag", "Ag", "Ag", "Ag", "Ag", "Ag", "Ag", "Ag", "Ag", "Ag", "Ag", "Ag", "Ag", "Ag", "Ag"], "cell": [[12.3144, 0.0, 0.0], [0.0, 12.3144, 0.0], [0.0, 0.0, 12.3144]], "positions": [[0.001142, 0.002503, 0.005775], [0.001142, 2.113937, 2.117209], [2.112575, 0.002503, 2.117209], [2.112575, 2.113937, 0.005775], [0.001142, 0.002503, 4.135316], [0.001142, 2.063156, 6.162975], [2.061794, 0.002503, 6.162975], [2.062246, 2.063607, 4.125034], [0.001142, 0.002503, 8.190634], [0.001142, 2.113937, 10.208741], [2.112575, 0.002503, 10.208741], [2.062246, 2.063607, 8.200916], [0.001142, 4.132044, 0.005775], [0.001142, 6.159703, 2.066428], [2.062246, 4.121762, 2.066879], [2.061794, 6.159703, 0.005775], [0.001142, 4.122925, 4.126197], [0.001142, 6.159703, 6.162975], [2.059306, 4.112339, 6.162975], [2.059306, 6.159703, 4.115611], [0.001142, 4.122925, 8.199753], [0.001142, 6.159703, 10.259522], [2.062246, 4.121762, 10.259071], [2.059306, 6.159703, 8.210339], [0.001142, 8.187363, 0.005775], [0.001142, 10.205469, 2.117209], [2.062246, 8.197644, 2.066879], [2.112575, 10.205469, 0.005775], [0.001142, 8.196481, 4.126197], [0.001142, 10.25625, 6.162975], [2.059306, 8.207067, 6.162975], [2.062246, 10.255799, 4.125034], [0.001142, 8.196481, 8.199753], [0.001142, 10.205469, 10.208741], [2.062246, 8.197644, 10.259071], [2.062246, 10.255799, 8.200916], [4.130682, 0.002503, 0.005775], [4.1204, 2.063607, 2.066879], [6.158342, 0.002503, 2.066428], [6.158342, 2.063156, 0.005775], [4.121564, 0.002503, 4.126197], [4.110977, 2.060667, 6.162975], [6.158342, 0.002503, 6.162975], [6.158342, 2.060667, 4.115611], [4.121564, 0.002503, 8.199753], [4.1204, 2.063607, 10.259071], [6.158342, 0.002503, 10.259522], [6.158342, 2.060667, 8.210339], [4.121564, 4.122925, 0.005775], [4.110977, 6.159703, 2.063939], [6.158342, 4.112339, 2.063939], [6.158342, 6.159703, 0.005775], [4.110362, 4.111724, 4.114996], [4.109516, 6.159703, 6.162975], [6.158342, 4.110877, 6.162975], [6.158342, 6.159703, 4.114149], [4.110362, 4.111724, 8.210954], [4.110977, 6.159703, 10.262011], [6.158342, 4.112339, 10.262011], [6.158342, 6.159703, 8.211801], [4.121564, 8.196481, 0.005775], [4.1204, 10.255799, 2.066879], [6.158342, 8.207067, 2.063939], [6.158342, 10.25625, 0.005775], [4.110362, 8.207682, 4.114996], [4.110977, 10.258739, 6.162975], [6.158342, 8.208529, 6.162975], [6.158342, 10.258739, 4.115611], [4.110362, 8.207682, 8.210954], [4.1204, 10.255799, 10.259071], [6.158342, 8.207067, 10.262011], [6.158342, 10.258739, 8.210339], [8.186001, 0.002503, 0.005775], [8.196283, 2.063607, 2.066879], [10.204108, 0.002503, 2.117209], [10.204108, 2.113937, 0.005775], [8.195119, 0.002503, 4.126197], [8.205706, 2.060667, 6.162975], [10.254889, 0.002503, 6.162975], [10.254437, 2.063607, 4.125034], [8.195119, 0.002503, 8.199753], [8.196283, 2.063607, 10.259071], [10.204108, 0.002503, 10.208741], [10.254437, 2.063607, 8.200916], [8.195119, 4.122925, 0.005775], [8.205706, 6.159703, 2.063939], [10.254437, 4.121762, 2.066879], [10.254889, 6.159703, 0.005775], [8.206321, 4.111724, 4.114996], [8.207167, 6.159703, 6.162975], [10.257377, 4.112339, 6.162975], [10.257377, 6.159703, 4.115611], [8.206321, 4.111724, 8.210954], [8.205706, 6.159703, 10.262011], [10.254437, 4.121762, 10.259071], [10.257377, 6.159703, 8.210339], [8.195119, 8.196481, 0.005775], [8.196283, 10.255799, 2.066879], [10.254437, 8.197644, 2.066879], [10.204108, 10.205469, 0.005775], [8.206321, 8.207682, 4.114996], [8.205706, 10.258739, 6.162975], [10.257377, 8.207067, 6.162975], [10.254437, 10.255799, 4.125034], [8.206321, 8.207682, 8.210954], [8.196283, 10.255799, 10.259071], [10.254437, 8.197644, 10.259071], [10.254437, 10.255799, 8.200916]]}, "relaxed_by_dft_angstrom": {"symbols": ["Te", "Ag", "Ag", "Ag", "Ag", "Ag", "Ag", "Ag", "Ag", "Ag", "Ag", "Ag", "Ag", "Ag", "Ag", "Ag", "Ag", "Ag", "Ag", "Ag", "Ag", "Ag", "Ag", "Ag", "Ag", "Ag", "Ag", "Ag", "Ag", "Ag", "Ag", "Ag", "Ag", "Ag", "Ag", "Ag", "Ag", "Ag", "Ag", "Ag", "Ag", "Ag", "Ag", "Ag", "Ag", "Ag", "Ag", "Ag", "Ag", "Ag", "Ag", "Ag", "Ag", "Ag", "Ag", "Ag", "Ag", "Ag", "Ag", "Ag", "Ag", "Ag", "Ag", "Ag", "Ag", "Ag", "Ag", "Ag", "Ag", "Ag", "Ag", "Ag", "Ag", "Ag", "Ag", "Ag", "Ag", "Ag", "Ag", "Ag", "Ag", "Ag", "Ag", "Ag", "Ag", "Ag", "Ag", "Ag", "Ag", "Ag", "Ag", "Ag", "Ag", "Ag", "Ag", "Ag", "Ag", "Ag", "Ag", "Ag", "Ag", "Ag", "Ag", "Ag", "Ag", "Ag", "Ag", "Ag"], "cell": [[12.3144, 0.0, 0.0], [0.0, 12.3144, 0.0], [0.0, 0.0, 12.3144]], "positions": [[0.001142, 0.002503, 0.005775], [0.001142, 2.113937, 2.117209], [2.112576, 0.002503, 2.117209], [2.112576, 2.113937, 0.005775], [0.001142, 0.002503, 4.135316], [0.001142, 2.063156, 6.162975], [2.061795, 0.002503, 6.162975], [2.062246, 2.063607, 4.125034], [0.001142, 0.002503, 8.190634], [0.001142, 2.113937, 10.208741], [2.112576, 0.002503, 10.208741], [2.062246, 2.063607, 8.200916], [0.001142, 4.132044, 0.005775], [0.001142, 6.159703, 2.066428], [2.062246, 4.121762, 2.066879], [2.061795, 6.159703, 0.005775], [0.001142, 4.122925, 4.126197], [0.001142, 6.159703, 6.162975], [2.059306, 4.112339, 6.162975], [2.059306, 6.159703, 4.115611], [0.001142, 4.122925, 8.199753], [0.001142, 6.159703, 10.259522], [2.062246, 4.121762, 10.259071], [2.059306, 6.159703, 8.210339], [0.001142, 8.187362, 0.005775], [0.001142, 10.205469, 2.117209], [2.062246, 8.197644, 2.066879], [2.112576, 10.205469, 0.005775], [0.001142, 8.196481, 4.126197], [0.001142, 10.25625, 6.162975], [2.059306, 8.207067, 6.162975], [2.062246, 10.255799, 4.125034], [0.001142, 8.196481, 8.199753], [0.001142, 10.205469, 10.208741], [2.062246, 8.197644, 10.259071], [2.062246, 10.255799, 8.200916], [4.130682, 0.002503, 0.005775], [4.120401, 2.063607, 2.066879], [6.158342, 0.002503, 2.066428], [6.158342, 2.063156, 0.005775], [4.121564, 0.002503, 4.126197], [4.110977, 2.060667, 6.162975], [6.158342, 0.002503, 6.162975], [6.158342, 2.060667, 4.115611], [4.121564, 0.002503, 8.199753], [4.120401, 2.063607, 10.259071], [6.158342, 0.002503, 10.259522], [6.158342, 2.060667, 8.210339], [4.121564, 4.122925, 0.005775], [4.110977, 6.159703, 2.063939], [6.158342, 4.112339, 2.063939], [6.158342, 6.159703, 0.005775], [4.110363, 4.111724, 4.114996], [4.109516, 6.159703, 6.162975], [6.158342, 4.110877, 6.162975], [6.158342, 6.159703, 4.114149], [4.110363, 4.111724, 8.210954], [4.110977, 6.159703, 10.262011], [6.158342, 4.112339, 10.262011], [6.158342, 6.159703, 8.211801], [4.121564, 8.196481, 0.005775], [4.120401, 10.255799, 2.066879], [6.158342, 8.207067, 2.063939], [6.158342, 10.25625, 0.005775], [4.110363, 8.207682, 4.114996], [4.110977, 10.258739, 6.162975], [6.158342, 8.208529, 6.162975], [6.158342, 10.258739, 4.115611], [4.110363, 8.207682, 8.210954], [4.120401, 10.255799, 10.259071], [6.158342, 8.207067, 10.262011], [6.158342, 10.258739, 8.210339], [8.186001, 0.002503, 0.005775], [8.196283, 2.063607, 2.066879], [10.204108, 0.002503, 2.117209], [10.204108, 2.113937, 0.005775], [8.195119, 0.002503, 4.126197], [8.205706, 2.060667, 6.162975], [10.254889, 0.002503, 6.162975], [10.254438, 2.063607, 4.125034], [8.195119, 0.002503, 8.199753], [8.196283, 2.063607, 10.259071], [10.204108, 0.002503, 10.208741], [10.254438, 2.063607, 8.200916], [8.195119, 4.122925, 0.005775], [8.205706, 6.159703, 2.063939], [10.254438, 4.121762, 2.066879], [10.254889, 6.159703, 0.005775], [8.206321, 4.111724, 4.114996], [8.207168, 6.159703, 6.162975], [10.257378, 4.112339, 6.162975], [10.257378, 6.159703, 4.115611], [8.206321, 4.111724, 8.210954], [8.205706, 6.159703, 10.262011], [10.254438, 4.121762, 10.259071], [10.257378, 6.159703, 8.210339], [8.195119, 8.196481, 0.005775], [8.196283, 10.255799, 2.066879], [10.254438, 8.197644, 2.066879], [10.204108, 10.205469, 0.005775], [8.206321, 8.207682, 4.114996], [8.205706, 10.258739, 6.162975], [10.257378, 8.207067, 6.162975], [10.254438, 10.255799, 4.125034], [8.206321, 8.207682, 8.210954], [8.196283, 10.255799, 10.259071], [10.254438, 8.197644, 10.259071], [10.254438, 10.255799, 8.200916]]}}, {"cell": "clean Σ5(210) tilt boundary", "dft_version": "0.2.0", "k_mesh": [4, 4, 2], "energy_eV": -669141.2362920506, "stress_GPa": [[1.3057, 0.0132, -0.051], [0.0132, 1.2014, -0.0034], [-0.051, -0.0034, -0.1308]], "total_site_moment_bohr_magnetons": 0.0, "start_made_by": "relaxation in the learned potential PET-OMat", "start_angstrom": {"symbols": ["Ag", "Ag", "Ag", "Ag", "Ag", "Ag", "Ag", "Ag", "Ag", "Ag", "Ag", "Ag", "Ag", "Ag", "Ag", "Ag", "Ag", "Ag", "Ag", "Ag", "Ag", "Ag", "Ag", "Ag", "Ag", "Ag", "Ag", "Ag", "Ag", "Ag", "Ag", "Ag", "Ag", "Ag", "Ag", "Ag", "Ag", "Ag", "Ag", "Ag", "Ag", "Ag", "Ag", "Ag", "Ag", "Ag", "Ag", "Ag", "Ag", "Ag", "Ag", "Ag", "Ag", "Ag", "Ag", "Ag", "Ag", "Ag", "Ag", "Ag", "Ag", "Ag", "Ag", "Ag", "Ag", "Ag", "Ag", "Ag", "Ag", "Ag", "Ag", "Ag", "Ag", "Ag", "Ag", "Ag", "Ag", "Ag", "Ag", "Ag", "Ag", "Ag", "Ag", "Ag", "Ag", "Ag", "Ag", "Ag"], "cell": [[8.2096, 0.0, 0.0], [0.0, 9.178612, 0.0], [-2.086607, -0.99435, 21.018016]], "positions": [[4.089024, 8.256293, 16.627989], [6.142003, 0.903099, 17.234686], [4.088238, 2.681106, 18.264628], [4.086568, -0.025591, 19.234458], [6.138613, 1.785437, 20.091038], [6.138216, -0.969937, 21.029287], [2.067226, 1.858345, 0.949521], [4.119271, 3.669373, 1.806101], [4.117601, 0.962676, 2.775931], [2.063837, 2.740683, 3.805873], [2.064415, -0.023205, 4.41257], [4.09485, 1.889257, 15.314004], [6.152598, 3.696164, 14.006377], [2.047159, 0.931087, 13.394127], [4.10083, 2.707846, 12.372194], [4.102263, 0.012988, 11.399989], [2.05052, 1.821891, 10.520279], [4.103576, 3.630794, 9.64057], [4.10501, 0.935936, 8.668365], [6.158681, 2.712695, 7.646432], [2.053241, -0.052382, 7.034182], [4.11099, 1.754525, 5.726555], [6.141424, 3.666987, 16.627989], [-0.015197, 5.492405, 17.234686], [6.140638, 7.270412, 18.264628], [6.138968, 4.563715, 19.234458], [-0.018587, 6.374743, 20.091038], [-0.018984, 3.619369, 21.029287], [4.119626, 6.447651, 0.949521], [6.171671, 8.258678, 1.806101], [6.170001, 5.551982, 2.775931], [4.116237, 7.329989, 3.805873], [4.116815, 4.566101, 4.41257], [6.14725, 6.478562, 15.314004], [-0.004602, 8.28547, 14.006377], [4.099559, 5.520393, 13.394127], [6.15323, 7.297152, 12.372194], [6.154663, 4.602294, 11.399989], [4.10292, 6.411197, 10.520279], [6.155976, 8.2201, 9.64057], [6.15741, 5.525242, 8.668365], [0.001481, 7.302001, 7.646432], [4.105641, 4.536924, 7.034182], [6.16339, 6.343831, 5.726555], [-0.015776, 8.256293, 16.627989], [2.037203, 0.903099, 17.234686], [-0.016562, 2.681106, 18.264628], [-0.018232, -0.025591, 19.234458], [2.033813, 1.785437, 20.091038], [2.033416, -0.969937, 21.029287], [6.172026, 1.858345, 0.949521], [0.014471, 3.669373, 1.806101], [0.012801, 0.962676, 2.775931], [6.168637, 2.740683, 3.805873], [6.169215, -0.023205, 4.41257], [-0.00995, 1.889257, 15.314004], [2.047798, 3.696164, 14.006377], [6.151959, 0.931087, 13.394127], [-0.00397, 2.707846, 12.372194], [-0.002537, 0.012988, 11.399989], [6.15532, 1.821891, 10.520279], [-0.001224, 3.630794, 9.64057], [0.00021, 0.935936, 8.668365], [2.053881, 2.712695, 7.646432], [6.158041, -0.052382, 7.034182], [0.00619, 1.754525, 5.726555], [2.036624, 3.666987, 16.627989], [4.089603, 5.492405, 17.234686], [2.035838, 7.270412, 18.264628], [2.034168, 4.563715, 19.234458], [4.086213, 6.374743, 20.091038], [4.085816, 3.619369, 21.029287], [0.014826, 6.447651, 0.949521], [2.066871, 8.258678, 1.806101], [2.065201, 5.551982, 2.775931], [0.011437, 7.329989, 3.805873], [0.012015, 4.566101, 4.41257], [2.04245, 6.478562, 15.314004], [4.100198, 8.28547, 14.006377], [-0.005241, 5.520393, 13.394127], [2.04843, 7.297152, 12.372194], [2.049863, 4.602294, 11.399989], [-0.00188, 6.411197, 10.520279], [2.051176, 8.2201, 9.64057], [2.05261, 5.525242, 8.668365], [4.106281, 7.302001, 7.646432], [0.000841, 4.536924, 7.034182], [2.05859, 6.343831, 5.726555]]}, "relaxed_by_dft_angstrom": {"symbols": ["Ag", "Ag", "Ag", "Ag", "Ag", "Ag", "Ag", "Ag", "Ag", "Ag", "Ag", "Ag", "Ag", "Ag", "Ag", "Ag", "Ag", "Ag", "Ag", "Ag", "Ag", "Ag", "Ag", "Ag", "Ag", "Ag", "Ag", "Ag", "Ag", "Ag", "Ag", "Ag", "Ag", "Ag", "Ag", "Ag", "Ag", "Ag", "Ag", "Ag", "Ag", "Ag", "Ag", "Ag", "Ag", "Ag", "Ag", "Ag", "Ag", "Ag", "Ag", "Ag", "Ag", "Ag", "Ag", "Ag", "Ag", "Ag", "Ag", "Ag", "Ag", "Ag", "Ag", "Ag", "Ag", "Ag", "Ag", "Ag", "Ag", "Ag", "Ag", "Ag", "Ag", "Ag", "Ag", "Ag", "Ag", "Ag", "Ag", "Ag", "Ag", "Ag", "Ag", "Ag", "Ag", "Ag", "Ag", "Ag"], "cell": [[8.2096, 0.0, 0.0], [0.0, 9.178612, 0.0], [-2.086607, -0.99435, 21.018016]], "positions": [[4.089024, 8.256293, 16.627989], [6.142003, 0.903099, 17.234686], [4.088238, 2.681106, 18.264628], [4.086568, -0.025591, 19.234458], [6.138613, 1.785437, 20.091038], [6.138216, -0.969937, 21.029287], [2.067226, 1.858345, 0.949521], [4.119271, 3.669373, 1.806101], [4.117601, 0.962676, 2.775931], [2.063837, 2.740683, 3.805873], [2.064415, -0.023205, 4.41257], [4.09485, 1.889257, 15.314004], [6.152598, 3.696164, 14.006377], [2.047159, 0.931087, 13.394127], [4.10083, 2.707846, 12.372194], [4.102263, 0.012988, 11.399989], [2.05052, 1.821891, 10.520279], [4.103576, 3.630794, 9.64057], [4.10501, 0.935936, 8.668365], [6.158681, 2.712695, 7.646432], [2.053241, -0.052382, 7.034182], [4.11099, 1.754525, 5.726555], [6.141424, 3.666987, 16.627989], [-0.015197, 5.492405, 17.234686], [6.140638, 7.270412, 18.264628], [6.138968, 4.563715, 19.234458], [-0.018587, 6.374743, 20.091038], [-0.018984, 3.619369, 21.029287], [4.119626, 6.447651, 0.949521], [6.171671, 8.258679, 1.806101], [6.170001, 5.551982, 2.775931], [4.116237, 7.329989, 3.805873], [4.116815, 4.566101, 4.41257], [6.14725, 6.478563, 15.314004], [-0.004602, 8.28547, 14.006377], [4.099559, 5.520393, 13.394127], [6.15323, 7.297152, 12.372194], [6.154663, 4.602294, 11.399989], [4.10292, 6.411197, 10.520279], [6.155976, 8.2201, 9.64057], [6.15741, 5.525242, 8.668365], [0.001481, 7.302001, 7.646432], [4.105641, 4.536924, 7.034182], [6.16339, 6.343831, 5.726555], [-0.015776, 8.256293, 16.627989], [2.037203, 0.903099, 17.234686], [-0.016562, 2.681106, 18.264628], [-0.018232, -0.025591, 19.234458], [2.033813, 1.785437, 20.091038], [2.033416, -0.969937, 21.029287], [6.172026, 1.858345, 0.949521], [0.014471, 3.669373, 1.806101], [0.012801, 0.962676, 2.775931], [6.168637, 2.740683, 3.805873], [6.169215, -0.023205, 4.41257], [-0.00995, 1.889257, 15.314004], [2.047798, 3.696164, 14.006377], [6.151959, 0.931087, 13.394127], [-0.00397, 2.707846, 12.372194], [-0.002537, 0.012988, 11.399989], [6.15532, 1.821891, 10.520279], [-0.001224, 3.630794, 9.64057], [0.00021, 0.935936, 8.668365], [2.053881, 2.712695, 7.646432], [6.158041, -0.052382, 7.034182], [0.00619, 1.754525, 5.726555], [2.036624, 3.666987, 16.627989], [4.089603, 5.492405, 17.234686], [2.035838, 7.270412, 18.264628], [2.034168, 4.563715, 19.234458], [4.086213, 6.374743, 20.091038], [4.085816, 3.619369, 21.029287], [0.014826, 6.447651, 0.949521], [2.066871, 8.258679, 1.806101], [2.065201, 5.551982, 2.775931], [0.011437, 7.329989, 3.805873], [0.012015, 4.566101, 4.41257], [2.04245, 6.478563, 15.314004], [4.100198, 8.28547, 14.006377], [-0.005241, 5.520393, 13.394127], [2.04843, 7.297152, 12.372194], [2.049863, 4.602294, 11.399989], [-0.00188, 6.411197, 10.520279], [2.051176, 8.2201, 9.64057], [2.05261, 5.525242, 8.668365], [4.106281, 7.302001, 7.646432], [0.000841, 4.536924, 7.034182], [2.05859, 6.343831, 5.726555]]}}, {"cell": "Σ5(210) tilt boundary with one Te", "site": "in place of one Ag, 0.2 Å from site 1, with like sites only 2.62 Å apart, 10 neighbours at 2.67–3.35 Å and the next at 3.93", "energy_from_the_grain_eV": -0.598, "k_mesh": [4, 4, 2], "energy_eV": -668532.3893517387, "stress_GPa": [[0.5786, 0.0014, -0.0434], [0.0014, 0.4941, 0.0357], [-0.0434, 0.0357, -0.745]], "total_site_moment_bohr_magnetons": 0.0, "start_made_by": "relaxation in the learned potential PET-OMat", "start_angstrom": {"symbols": ["Ag", "Ag", "Ag", "Ag", "Ag", "Ag", "Ag", "Ag", "Ag", "Ag", "Ag", "Ag", "Ag", "Ag", "Ag", "Ag", "Ag", "Ag", "Ag", "Ag", "Ag", "Ag", "Ag", "Ag", "Ag", "Ag", "Ag", "Ag", "Ag", "Ag", "Ag", "Ag", "Ag", "Ag", "Ag", "Ag", "Ag", "Ag", "Ag", "Ag", "Ag", "Ag", "Ag", "Ag", "Ag", "Ag", "Ag", "Ag", "Ag", "Ag", "Ag", "Ag", "Ag", "Ag", "Ag", "Ag", "Ag", "Ag", "Ag", "Ag", "Ag", "Ag", "Ag", "Ag", "Ag", "Ag", "Ag", "Ag", "Ag", "Ag", "Ag", "Ag", "Ag", "Ag", "Ag", "Ag", "Ag", "Ag", "Te", "Ag", "Ag", "Ag", "Ag", "Ag", "Ag", "Ag", "Ag", "Ag"], "cell": [[8.2096, 0.0, 0.0], [0.0, 9.178612, 0.0], [-2.086607, -0.99435, 21.018016]], "positions": [[4.087149, 8.117443, 16.704861], [6.130835, 0.836007, 17.268221], [4.087952, 2.612174, 18.282012], [4.086609, -0.092478, 19.262975], [6.135346, 1.717958, 20.117872], [6.136669, -1.027169, 21.061123], [2.066789, 1.806367, 0.965863], [4.120372, 3.622661, 1.82084], [4.116895, 0.92403, 2.789856], [2.06534, 2.7061, 3.803537], [2.064815, -0.055929, 4.416585], [4.093083, 2.133186, 15.339971], [6.176951, 3.77182, 14.013048], [1.978549, 1.058408, 13.33197], [4.100668, 2.820366, 12.349022], [4.103288, 0.119227, 11.301625], [2.045567, 1.906242, 10.476734], [4.103989, 3.69737, 9.618591], [4.105998, 1.01486, 8.627552], [6.161187, 2.790918, 7.606975], [2.045181, 0.021265, 7.026873], [4.111059, 1.768519, 5.718659], [6.185395, 3.595628, 16.648603], [-0.015371, 5.415258, 17.372485], [6.147181, 7.202102, 18.312535], [6.135474, 4.48887, 19.270637], [-0.018457, 6.312543, 20.146636], [-0.019091, 3.557382, 21.055215], [4.123136, 6.394394, 0.972096], [6.171339, 8.209768, 1.818641], [6.169635, 5.509322, 2.789896], [4.117031, 7.294886, 3.8108], [4.114462, 4.531157, 4.418265], [6.284358, 6.323998, 15.414325], [-0.005201, 8.33549, 14.0183], [4.10159, 5.564106, 13.415277], [6.165603, 7.35224, 12.336282], [6.150166, 4.669315, 11.389753], [4.103227, 6.474364, 10.484629], [6.16506, 8.28734, 9.614397], [6.15993, 5.596158, 8.660475], [0.001038, 7.373567, 7.623797], [4.105513, 4.615441, 7.032628], [6.163455, 6.358744, 5.722643], [-0.016798, 8.192988, 16.651263], [2.045268, 0.835471, 17.267691], [-0.016766, 2.596572, 18.310958], [-0.018194, -0.098897, 19.264182], [2.037449, 1.7176, 20.117869], [2.034454, -1.026839, 21.061824], [6.171538, 1.805063, 0.969011], [0.012466, 3.622629, 1.819622], [0.013735, 0.924771, 2.789521], [6.167326, 2.70761, 3.806913], [6.169814, -0.057526, 4.409934], [-0.011365, 1.85632, 15.335248], [2.023311, 3.774953, 14.013194], [6.221082, 1.057753, 13.325994], [-0.002573, 2.796262, 12.329548], [-0.001277, 0.077356, 11.381014], [6.161977, 1.90682, 10.476614], [-0.000428, 3.7105, 9.615399], [-0.000477, 1.012618, 8.648421], [2.051101, 2.791236, 7.606972], [6.165474, 0.020519, 7.021828], [0.006588, 1.775279, 5.714874], [1.99275, 3.594413, 16.648394], [4.087979, 5.373756, 17.269905], [2.028478, 7.202802, 18.314035], [2.03787, 4.488506, 19.269534], [4.086491, 6.308918, 20.112205], [4.085281, 3.557054, 21.047355], [0.010647, 6.394533, 0.972858], [2.065972, 8.21161, 1.829763], [2.0662, 5.512408, 2.785248], [0.01086, 7.294574, 3.812372], [0.015372, 4.531036, 4.413745], [1.900617, 6.324961, 15.416389], [4.101828, 8.460577, 14.059745], [-0.006257, 5.592923, 13.337465], [2.037785, 7.350917, 12.339771], [2.055413, 4.670103, 11.389176], [-0.000829, 6.48301, 10.509352], [2.043834, 8.286539, 9.616735], [2.05042, 5.596373, 8.659051], [4.106162, 7.378496, 7.608258], [-0.000256, 4.617524, 7.025724], [2.058158, 6.359769, 5.72184]]}, "relaxed_by_dft_angstrom": {"symbols": ["Ag", "Ag", "Ag", "Ag", "Ag", "Ag", "Ag", "Ag", "Ag", "Ag", "Ag", "Ag", "Ag", "Ag", "Ag", "Ag", "Ag", "Ag", "Ag", "Ag", "Ag", "Ag", "Ag", "Ag", "Ag", "Ag", "Ag", "Ag", "Ag", "Ag", "Ag", "Ag", "Ag", "Ag", "Ag", "Ag", "Ag", "Ag", "Ag", "Ag", "Ag", "Ag", "Ag", "Ag", "Ag", "Ag", "Ag", "Ag", "Ag", "Ag", "Ag", "Ag", "Ag", "Ag", "Ag", "Ag", "Ag", "Ag", "Ag", "Ag", "Ag", "Ag", "Ag", "Ag", "Ag", "Ag", "Ag", "Ag", "Ag", "Ag", "Ag", "Ag", "Ag", "Ag", "Ag", "Ag", "Ag", "Ag", "Te", "Ag", "Ag", "Ag", "Ag", "Ag", "Ag", "Ag", "Ag", "Ag"], "cell": [[8.2096, 0.0, 0.0], [0.0, 9.178612, 0.0], [-2.086607, -0.99435, 21.018016]], "positions": [[4.087149, 8.117443, 16.704861], [6.130835, 0.836007, 17.268221], [4.087952, 2.612174, 18.282012], [4.086609, -0.092478, 19.262975], [6.135346, 1.717958, 20.117872], [6.136669, -1.027169, 21.061123], [2.066789, 1.806367, 0.965863], [4.120372, 3.622661, 1.82084], [4.116895, 0.92403, 2.789856], [2.06534, 2.7061, 3.803537], [2.064815, -0.055929, 4.416585], [4.093083, 2.133186, 15.339971], [6.176951, 3.77182, 14.013048], [1.978549, 1.058408, 13.33197], [4.100668, 2.820366, 12.349022], [4.103288, 0.119227, 11.301625], [2.045567, 1.906242, 10.476734], [4.103989, 3.69737, 9.618591], [4.105998, 1.01486, 8.627552], [6.161187, 2.790918, 7.606975], [2.045181, 0.021265, 7.026873], [4.111059, 1.768519, 5.718659], [6.185395, 3.595628, 16.648603], [-0.015371, 5.415258, 17.372485], [6.147181, 7.202102, 18.312535], [6.135474, 4.48887, 19.270637], [-0.018457, 6.312543, 20.146636], [-0.019091, 3.557382, 21.055215], [4.123136, 6.394394, 0.972096], [6.171339, 8.209768, 1.818641], [6.169635, 5.509322, 2.789896], [4.117031, 7.294886, 3.8108], [4.114462, 4.531157, 4.418265], [6.284358, 6.323998, 15.414325], [-0.005201, 8.33549, 14.0183], [4.10159, 5.564106, 13.415277], [6.165603, 7.35224, 12.336282], [6.150166, 4.669315, 11.389753], [4.103227, 6.474364, 10.484629], [6.16506, 8.28734, 9.614397], [6.15993, 5.596158, 8.660475], [0.001038, 7.373567, 7.623797], [4.105513, 4.615441, 7.032628], [6.163455, 6.358744, 5.722643], [-0.016798, 8.192988, 16.651263], [2.045268, 0.835471, 17.267691], [-0.016766, 2.596572, 18.310958], [-0.018194, -0.098897, 19.264182], [2.037449, 1.7176, 20.117869], [2.034454, -1.026839, 21.061824], [6.171538, 1.805063, 0.969011], [0.012466, 3.622629, 1.819622], [0.013735, 0.924771, 2.789521], [6.167326, 2.70761, 3.806913], [6.169814, -0.057526, 4.409934], [-0.011365, 1.85632, 15.335248], [2.023311, 3.774953, 14.013194], [6.221082, 1.057753, 13.325994], [-0.002573, 2.796262, 12.329548], [-0.001277, 0.077356, 11.381014], [6.161977, 1.90682, 10.476614], [-0.000428, 3.7105, 9.615399], [-0.000477, 1.012618, 8.648421], [2.051101, 2.791236, 7.606972], [6.165474, 0.020519, 7.021828], [0.006588, 1.775279, 5.714874], [1.99275, 3.594413, 16.648394], [4.087979, 5.373756, 17.269905], [2.028478, 7.202802, 18.314035], [2.03787, 4.488506, 19.269534], [4.086491, 6.308918, 20.112205], [4.085281, 3.557054, 21.047355], [0.010647, 6.394533, 0.972858], [2.065972, 8.21161, 1.829763], [2.0662, 5.512408, 2.785248], [0.01086, 7.294574, 3.812372], [0.015372, 4.531036, 4.413745], [1.900617, 6.324961, 15.416389], [4.101828, 8.460577, 14.059745], [-0.006257, 5.592923, 13.337465], [2.037785, 7.350917, 12.339771], [2.055413, 4.670103, 11.389176], [-0.000829, 6.48301, 10.509352], [2.043834, 8.286539, 9.616735], [2.05042, 5.596373, 8.659051], [4.106162, 7.378496, 7.608258], [-0.000256, 4.617524, 7.025724], [2.058158, 6.359769, 5.72184]]}}, {"cell": "Σ5(210) tilt boundary with one Te", "site": "in place of one Ag, 0.0 Å from site 3, 12 neighbours at 3.06–3.20 Å and the next at 4.10", "energy_from_the_grain_eV": -0.549, "k_mesh": [4, 4, 2], "energy_eV": -668532.3423889353, "stress_GPa": [[0.6238, -0.0036, -0.048], [-0.0036, 0.6215, -0.0145], [-0.048, -0.0145, -0.6944]], "total_site_moment_bohr_magnetons": 0.0, "start_made_by": "relaxation in the learned potential PET-OMat", "start_angstrom": {"symbols": ["Ag", "Ag", "Ag", "Ag", "Ag", "Ag", "Ag", "Ag", "Ag", "Ag", "Ag", "Ag", "Ag", "Ag", "Ag", "Ag", "Ag", "Ag", "Ag", "Ag", "Ag", "Ag", "Ag", "Ag", "Ag", "Ag", "Ag", "Ag", "Ag", "Ag", "Ag", "Ag", "Ag", "Ag", "Ag", "Ag", "Ag", "Ag", "Ag", "Ag", "Ag", "Ag", "Ag", "Ag", "Ag", "Ag", "Ag", "Ag", "Ag", "Ag", "Ag", "Ag", "Ag", "Ag", "Ag", "Te", "Ag", "Ag", "Ag", "Ag", "Ag", "Ag", "Ag", "Ag", "Ag", "Ag", "Ag", "Ag", "Ag", "Ag", "Ag", "Ag", "Ag", "Ag", "Ag", "Ag", "Ag", "Ag", "Ag", "Ag", "Ag", "Ag", "Ag", "Ag", "Ag", "Ag", "Ag", "Ag"], "cell": [[8.2096, 0.0, 0.0], [0.0, 9.178612, 0.0], [-2.086607, -0.99435, 21.018016]], "positions": [[4.086005, 8.253343, 16.633534], [6.098066, 0.882262, 17.381083], [4.087163, 2.693601, 18.321362], [4.086134, -0.043572, 19.27436], [6.136177, 1.790722, 20.146917], [6.137346, -0.97108, 21.051644], [2.066374, 1.868021, 0.981113], [4.11877, 3.681701, 1.835067], [4.116973, 0.977466, 2.787677], [2.063646, 2.761203, 3.83065], [2.065086, -0.003479, 4.415565], [4.092647, 1.847552, 15.320371], [6.115152, 3.705698, 13.994053], [2.09522, 0.911025, 13.255613], [4.102496, 2.720745, 12.330169], [4.103406, -0.002788, 11.367507], [2.053562, 1.828352, 10.472682], [4.104672, 3.638059, 9.613663], [4.10548, 0.943621, 8.648386], [6.158437, 2.727037, 7.620942], [2.052848, -0.041491, 7.030454], [4.111801, 1.763657, 5.724598], [6.102418, 3.671827, 16.655668], [-0.017093, 5.484067, 17.269739], [6.131346, 7.254529, 18.28617], [6.131943, 4.564948, 19.268004], [-0.019118, 6.373913, 20.113444], [-0.019897, 3.636774, 21.081294], [4.119124, 6.459416, 0.975982], [6.170404, 8.269431, 1.822645], [6.169243, 5.575058, 2.799684], [4.115752, 7.351668, 3.825274], [4.118815, 4.587284, 4.421026], [6.156252, 6.450307, 15.319361], [-0.002549, 8.235857, 13.989289], [4.101147, 5.527229, 13.396546], [6.147862, 7.282478, 12.357221], [6.1504, 4.602125, 11.381246], [4.104136, 6.407159, 10.503172], [6.156228, 8.218043, 9.626524], [6.157646, 5.534263, 8.658713], [0.002022, 7.316696, 7.643449], [4.105082, 4.555441, 7.029874], [6.165867, 6.361847, 5.732818], [-0.017424, 8.206094, 16.652318], [2.07622, 0.882036, 17.383333], [-0.019064, 2.722697, 18.369014], [-0.019123, -0.035042, 19.27063], [2.035143, 1.791016, 20.146654], [2.032703, -0.970275, 21.051796], [6.171153, 1.864671, 0.979246], [0.01319, 3.681545, 1.83463], [0.013001, 0.976955, 2.787301], [6.168375, 2.760492, 3.823526], [6.168724, -0.002406, 4.416438], [-0.007971, 1.800126, 15.307633], [2.08807, 3.705535, 13.994769], [6.107726, 0.911473, 13.255883], [-0.001819, 2.747307, 12.287326], [-0.0013, 0.003804, 11.370905], [6.154963, 1.828235, 10.472754], [0.000224, 3.642472, 9.607851], [0.000623, 0.946432, 8.647169], [2.054272, 2.726851, 7.620885], [6.158325, -0.042332, 7.031018], [0.005465, 1.764638, 5.720728], [2.071004, 3.671584, 16.656647], [4.087322, 5.49676, 17.240448], [2.04248, 7.254158, 18.286907], [2.039644, 4.564367, 19.267927], [4.085621, 6.369691, 20.116944], [4.084919, 3.629896, 21.074373], [0.013433, 6.458979, 0.976486], [2.066012, 8.270868, 1.819091], [2.065683, 5.574066, 2.801855], [0.011759, 7.352913, 3.823339], [0.010108, 4.588343, 4.419045], [2.032926, 6.450524, 15.319247], [4.102697, 8.281485, 14.007576], [-0.003671, 5.515602, 13.369512], [2.05803, 7.282376, 12.357322], [2.057097, 4.602542, 11.381253], [-0.000599, 6.410069, 10.507129], [2.052784, 8.218566, 9.626248], [2.053234, 5.534658, 8.658466], [4.105793, 7.314648, 7.634534], [0.000424, 4.555608, 7.02766], [2.055562, 6.359256, 5.731492]]}, "relaxed_by_dft_angstrom": {"symbols": ["Ag", "Ag", "Ag", "Ag", "Ag", "Ag", "Ag", "Ag", "Ag", "Ag", "Ag", "Ag", "Ag", "Ag", "Ag", "Ag", "Ag", "Ag", "Ag", "Ag", "Ag", "Ag", "Ag", "Ag", "Ag", "Ag", "Ag", "Ag", "Ag", "Ag", "Ag", "Ag", "Ag", "Ag", "Ag", "Ag", "Ag", "Ag", "Ag", "Ag", "Ag", "Ag", "Ag", "Ag", "Ag", "Ag", "Ag", "Ag", "Ag", "Ag", "Ag", "Ag", "Ag", "Ag", "Ag", "Te", "Ag", "Ag", "Ag", "Ag", "Ag", "Ag", "Ag", "Ag", "Ag", "Ag", "Ag", "Ag", "Ag", "Ag", "Ag", "Ag", "Ag", "Ag", "Ag", "Ag", "Ag", "Ag", "Ag", "Ag", "Ag", "Ag", "Ag", "Ag", "Ag", "Ag", "Ag", "Ag"], "cell": [[8.2096, 0.0, 0.0], [0.0, 9.178612, 0.0], [-2.086607, -0.99435, 21.018016]], "positions": [[4.086758, 8.242507, 16.633289], [6.101287, 0.873438, 17.363546], [4.086199, 2.685527, 18.312263], [4.086062, -0.045184, 19.26962], [6.136246, 1.783257, 20.139576], [6.136846, -0.973267, 21.05113], [2.065416, 1.867098, 0.984214], [4.120249, 3.681483, 1.836643], [4.117487, 0.985952, 2.79163], [2.064235, 2.773939, 3.841929], [2.064694, 0.005452, 4.417806], [4.094917, 1.828097, 15.322691], [6.112933, 3.708296, 13.996356], [2.098185, 0.901822, 13.274548], [4.102826, 2.717824, 12.332288], [4.104349, -0.000561, 11.37155], [2.051842, 1.823106, 10.478172], [4.104319, 3.630707, 9.613528], [4.104675, 0.941071, 8.645791], [6.158411, 2.731279, 7.606845], [2.050565, -0.035925, 7.027231], [4.107905, 1.781196, 5.725508], [6.105316, 3.672779, 16.654949], [-0.016717, 5.479141, 17.270561], [6.13541, 7.250141, 18.282357], [6.134912, 4.557984, 19.272246], [-0.01901, 6.36761, 20.11629], [-0.020152, 3.631374, 21.085656], [4.121302, 6.457172, 0.978549], [6.169965, 8.27065, 1.824681], [6.169665, 5.579421, 2.803213], [4.114894, 7.362406, 3.832155], [4.118495, 4.598846, 4.423747], [6.150617, 6.446807, 15.321164], [-0.00311, 8.234292, 13.99531], [4.101585, 5.517626, 13.389794], [6.152032, 7.27768, 12.358636], [6.153387, 4.599384, 11.375843], [4.104016, 6.403137, 10.503032], [6.155749, 8.214536, 9.630339], [6.155506, 5.534404, 8.652712], [0.002749, 7.321899, 7.636627], [4.103509, 4.556625, 7.027177], [6.168021, 6.376003, 5.729351], [-0.017574, 8.205383, 16.646732], [2.07294, 0.87284, 17.3644], [-0.019362, 2.717871, 18.373251], [-0.018589, -0.039423, 19.266434], [2.034232, 1.783301, 20.140925], [2.032808, -0.972274, 21.052694], [6.171642, 1.863652, 0.980829], [0.011489, 3.680591, 1.83372], [0.012939, 0.985503, 2.793072], [6.1684, 2.772778, 3.833669], [6.169256, 0.007264, 4.419254], [-0.009113, 1.857026, 15.291809], [2.09258, 3.706546, 13.996905], [6.105703, 0.902128, 13.272736], [-0.001488, 2.745469, 12.284719], [-0.001363, 0.003577, 11.375697], [6.155794, 1.824487, 10.473726], [-0.000595, 3.638463, 9.6069], [0.000436, 0.946213, 8.646412], [2.054027, 2.730122, 7.616772], [6.159992, -0.036634, 7.029152], [0.009492, 1.77937, 5.722805], [2.06864, 3.673833, 16.654821], [4.08772, 5.488743, 17.246787], [2.037965, 7.250919, 18.286473], [2.037481, 4.55822, 19.270491], [4.085789, 6.365954, 20.11472], [4.084521, 3.624128, 21.072535], [0.010436, 6.458175, 0.98023], [2.065971, 8.274028, 1.818416], [2.064918, 5.577349, 2.803282], [0.013091, 7.36275, 3.833838], [0.010427, 4.595409, 4.421455], [2.038387, 6.446057, 15.321015], [4.101458, 8.266181, 14.010701], [-0.002643, 5.507064, 13.370834], [2.05278, 7.277479, 12.360125], [2.054241, 4.597628, 11.376172], [-0.001352, 6.405433, 10.501076], [2.052872, 8.216977, 9.630443], [2.054559, 5.5355, 8.657875], [4.104831, 7.321004, 7.619901], [0.003312, 4.557173, 7.025397], [2.054629, 6.370006, 5.73012]]}}, {"cell": "Σ5(210) tilt boundary with one Te", "site": "in place of one Ag, 0.6 Å from site 2, 5 neighbours at 2.86–2.91 Å and the next at 3.17", "energy_from_the_grain_eV": -0.366, "k_mesh": [4, 4, 2], "energy_eV": -668532.1671603817, "stress_GPa": [[0.5781, -0.0007, -0.038], [-0.0007, 0.5081, -0.1666], [-0.038, -0.1666, -0.5314]], "total_site_moment_bohr_magnetons": 0.0, "start_made_by": "relaxation in the learned potential PET-OMat", "start_angstrom": {"symbols": ["Ag", "Ag", "Ag", "Ag", "Ag", "Ag", "Ag", "Ag", "Ag", "Ag", "Ag", "Ag", "Ag", "Ag", "Ag", "Ag", "Ag", "Ag", "Ag", "Ag", "Ag", "Ag", "Ag", "Ag", "Ag", "Ag", "Ag", "Ag", "Ag", "Ag", "Ag", "Ag", "Ag", "Ag", "Ag", "Ag", "Ag", "Ag", "Ag", "Ag", "Ag", "Ag", "Ag", "Ag", "Ag", "Ag", "Ag", "Ag", "Ag", "Ag", "Ag", "Ag", "Ag", "Ag", "Ag", "Ag", "Ag", "Te", "Ag", "Ag", "Ag", "Ag", "Ag", "Ag", "Ag", "Ag", "Ag", "Ag", "Ag", "Ag", "Ag", "Ag", "Ag", "Ag", "Ag", "Ag", "Ag", "Ag", "Ag", "Ag", "Ag", "Ag", "Ag", "Ag", "Ag", "Ag", "Ag", "Ag"], "cell": [[8.2096, 0.0, 0.0], [0.0, 9.178612, 0.0], [-2.086607, -0.99435, 21.018016]], "positions": [[4.085749, 8.356008, 16.609122], [6.141144, 1.001759, 17.326218], [4.08513, 2.798536, 18.321209], [4.0891, 0.060962, 19.235895], [6.140061, 1.877351, 20.120737], [6.13845, -0.883415, 21.028102], [2.066949, 1.940527, 0.960391], [4.118935, 3.751277, 1.823787], [4.120186, 1.039369, 2.771571], [2.065487, 2.816603, 3.824285], [2.064613, 0.051476, 4.395261], [3.964625, 2.027348, 15.464515], [6.15303, 3.700761, 14.011057], [2.046909, 0.834449, 13.38885], [4.109615, 2.615459, 12.335919], [4.089192, -0.104266, 11.361858], [2.050212, 1.708948, 10.519061], [4.105046, 3.524115, 9.618382], [4.104068, 0.84319, 8.651641], [6.157925, 2.628676, 7.611474], [2.052009, -0.126171, 7.006039], [4.104147, 1.736106, 5.722063], [6.139483, 3.762147, 16.662856], [-0.017551, 5.590779, 17.246394], [6.140857, 7.359881, 18.251381], [6.1399, 4.665252, 19.265076], [-0.019303, 6.466971, 20.096285], [-0.016952, 3.715804, 21.057419], [4.119973, 6.538917, 0.970315], [6.170786, 8.34225, 1.80485], [6.170795, 5.634581, 2.786077], [4.117767, 7.408634, 3.826756], [4.117507, 4.642746, 4.415898], [6.146634, 6.38118, 15.300148], [0.071701, 8.080715, 13.974642], [4.072698, 5.392138, 13.33363], [6.153611, 7.149322, 12.335632], [6.15509, 4.486431, 11.353703], [4.107613, 6.309709, 10.483881], [6.155999, 8.118935, 9.616337], [6.156738, 5.434905, 8.630305], [0.003637, 7.215937, 7.618521], [4.09265, 4.447196, 7.025474], [6.164501, 6.327802, 5.718293], [-0.014768, 8.356407, 16.60869], [2.036044, 0.988227, 17.334992], [-0.013211, 2.799015, 18.31875], [-0.01883, 0.061289, 19.236102], [2.034078, 1.878824, 20.131252], [2.034115, -0.884117, 21.021873], [6.172456, 1.942032, 0.958786], [0.014785, 3.750307, 1.81728], [0.011821, 1.040711, 2.774438], [6.168438, 2.816368, 3.825964], [6.169701, 0.054279, 4.405251], [0.116474, 2.035336, 15.4606], [2.048655, 3.596774, 14.00199], [6.15171, 0.811979, 13.968013], [-0.011668, 2.615748, 12.335022], [0.010459, -0.104277, 11.362082], [6.155207, 1.710922, 10.478217], [-0.003323, 3.52431, 9.616445], [-0.000792, 0.842127, 8.651308], [2.052064, 2.6232, 7.655925], [6.155955, -0.13766, 7.018396], [0.012082, 1.736652, 5.722114], [2.038629, 3.786733, 16.651673], [4.092755, 5.591654, 17.250013], [2.035291, 7.355276, 18.255428], [2.03523, 4.669299, 19.261819], [4.088555, 6.467734, 20.098864], [4.085114, 3.715975, 21.057757], [0.014604, 6.538573, 0.969901], [2.067912, 8.340899, 1.799934], [2.065741, 5.635264, 2.786002], [0.011465, 7.407762, 3.824502], [0.012001, 4.639961, 4.411998], [2.043858, 6.460969, 15.320077], [4.023011, 8.079557, 13.974623], [0.023007, 5.392405, 13.335591], [2.048403, 7.181949, 12.291347], [2.049394, 4.483443, 11.370291], [-0.007039, 6.309373, 10.48431], [2.050614, 8.115262, 9.583777], [2.050805, 5.428851, 8.65726], [4.102331, 7.21544, 7.618849], [0.010706, 4.448523, 7.022638], [2.057703, 6.326642, 5.718403]]}, "relaxed_by_dft_angstrom": {"symbols": ["Ag", "Ag", "Ag", "Ag", "Ag", "Ag", "Ag", "Ag", "Ag", "Ag", "Ag", "Ag", "Ag", "Ag", "Ag", "Ag", "Ag", "Ag", "Ag", "Ag", "Ag", "Ag", "Ag", "Ag", "Ag", "Ag", "Ag", "Ag", "Ag", "Ag", "Ag", "Ag", "Ag", "Ag", "Ag", "Ag", "Ag", "Ag", "Ag", "Ag", "Ag", "Ag", "Ag", "Ag", "Ag", "Ag", "Ag", "Ag", "Ag", "Ag", "Ag", "Ag", "Ag", "Ag", "Ag", "Ag", "Ag", "Te", "Ag", "Ag", "Ag", "Ag", "Ag", "Ag", "Ag", "Ag", "Ag", "Ag", "Ag", "Ag", "Ag", "Ag", "Ag", "Ag", "Ag", "Ag", "Ag", "Ag", "Ag", "Ag", "Ag", "Ag", "Ag", "Ag", "Ag", "Ag", "Ag", "Ag"], "cell": [[8.2096, 0.0, 0.0], [0.0, 9.178612, 0.0], [-2.086607, -0.99435, 21.018016]], "positions": [[4.076352, 8.3466, 16.611701], [6.140671, 0.991688, 17.305109], [4.087481, 2.795582, 18.313198], [4.092288, 0.057777, 19.235998], [6.139272, 1.872766, 20.11096], [6.137523, -0.883932, 21.033905], [2.065983, 1.9448, 0.964102], [4.118535, 3.75448, 1.82635], [4.120507, 1.048592, 2.771258], [2.064446, 2.830097, 3.83396], [2.063586, 0.064868, 4.396461], [3.944748, 2.007886, 15.462292], [6.155284, 3.713677, 14.017027], [2.047354, 0.83487, 13.389904], [4.117436, 2.610284, 12.338624], [4.093658, -0.106975, 11.357557], [2.049601, 1.701755, 10.520633], [4.106023, 3.519633, 9.619156], [4.104454, 0.841995, 8.643269], [6.158714, 2.632515, 7.604723], [2.051232, -0.130794, 7.001247], [4.10504, 1.748494, 5.717691], [6.139865, 3.760644, 16.658195], [-0.020939, 5.582345, 17.246173], [6.141445, 7.354995, 18.251921], [6.138735, 4.657949, 19.268283], [-0.020216, 6.462658, 20.09739], [-0.016277, 3.712599, 21.058027], [4.120028, 6.538709, 0.975579], [6.168979, 8.344878, 1.804543], [6.169973, 5.642197, 2.791655], [4.117148, 7.422547, 3.834025], [4.118306, 4.654136, 4.417962], [6.146022, 6.382073, 15.304945], [0.076397, 8.087463, 13.979831], [4.072572, 5.393112, 13.348691], [6.153233, 7.150562, 12.338922], [6.155524, 4.486195, 11.352817], [4.106007, 6.303578, 10.488888], [6.155981, 8.112342, 9.615135], [6.156293, 5.42753, 8.630982], [0.001797, 7.217713, 7.616032], [4.090671, 4.447101, 7.021515], [6.168101, 6.34654, 5.713844], [-0.004653, 8.346212, 16.611934], [2.036656, 0.978308, 17.343682], [-0.015806, 2.797687, 18.310617], [-0.02307, 0.057968, 19.236891], [2.034082, 1.876574, 20.128885], [2.034865, -0.882726, 21.022492], [6.173188, 1.944942, 0.961991], [0.015536, 3.753447, 1.813396], [0.010788, 1.050704, 2.778348], [6.169136, 2.828772, 3.830564], [6.169962, 0.065371, 4.403754], [0.140054, 2.012995, 15.45746], [2.049326, 3.594951, 13.996725], [6.151562, 0.819843, 13.978559], [-0.018447, 2.611102, 12.338049], [0.004907, -0.106695, 11.359802], [6.155464, 1.706435, 10.469716], [-0.003601, 3.519743, 9.615691], [-0.001543, 0.840209, 8.646672], [2.050604, 2.621748, 7.649916], [6.1563, -0.136263, 7.010151], [0.012592, 1.748625, 5.720598], [2.038078, 3.789054, 16.640732], [4.095291, 5.583944, 17.245567], [2.035396, 7.344891, 18.257779], [2.035454, 4.659532, 19.261215], [4.090013, 6.463897, 20.097011], [4.083191, 3.713213, 21.058503], [0.013325, 6.539018, 0.975263], [2.070005, 8.346009, 1.798961], [2.065674, 5.642011, 2.788165], [0.011751, 7.421048, 3.828852], [0.010815, 4.648455, 4.410928], [2.043917, 6.449628, 15.318158], [4.018865, 8.087617, 13.979045], [0.025315, 5.393684, 13.348862], [2.048368, 7.180396, 12.294294], [2.050552, 4.473906, 11.371302], [-0.006471, 6.303585, 10.489247], [2.050198, 8.112689, 9.587853], [2.050228, 5.425116, 8.656924], [4.1035, 7.215604, 7.615919], [0.010893, 4.45041, 7.017276], [2.056165, 6.34312, 5.711625]]}}, {"cell": "clean Σ9(221) tilt boundary", "dft_version": "0.2.0", "k_mesh": [4, 4, 2], "energy_eV": -729973.9654584253, "stress_GPa": [[0.9094, 0.0, -0.0], [0.0, -0.1898, 0.0012], [-0.0, 0.0012, -0.1653]], "total_site_moment_bohr_magnetons": 0.0, "start_made_by": "relaxation in the learned potential PET-OMat", "start_angstrom": {"symbols": ["Ag", "Ag", "Ag", "Ag", "Ag", "Ag", "Ag", "Ag", "Ag", "Ag", "Ag", "Ag", "Ag", "Ag", "Ag", "Ag", "Ag", "Ag", "Ag", "Ag", "Ag", "Ag", "Ag", "Ag", "Ag", "Ag", "Ag", "Ag", "Ag", "Ag", "Ag", "Ag", "Ag", "Ag", "Ag", "Ag", "Ag", "Ag", "Ag", "Ag", "Ag", "Ag", "Ag", "Ag", "Ag", "Ag", "Ag", "Ag", "Ag", "Ag", "Ag", "Ag", "Ag", "Ag", "Ag", "Ag", "Ag", "Ag", "Ag", "Ag", "Ag", "Ag", "Ag", "Ag", "Ag", "Ag", "Ag", "Ag", "Ag", "Ag", "Ag", "Ag", "Ag", "Ag", "Ag", "Ag", "Ag", "Ag", "Ag", "Ag", "Ag", "Ag", "Ag", "Ag", "Ag", "Ag", "Ag", "Ag", "Ag", "Ag", "Ag", "Ag", "Ag", "Ag", "Ag", "Ag"], "cell": [[8.707596, 0.0, -0.0], [-0.0, 8.707596, -0.0], [0.0, -0.87076, 22.539511]], "positions": [[0.721107, 5.164327, 16.982692], [2.172373, 0.85327, 18.207372], [0.721107, 3.188183, 18.85959], [2.172373, 5.669962, 19.395938], [0.721107, -0.659623, 20.12996], [2.172373, 1.745143, 20.911504], [0.721107, 4.210205, 21.51801], [2.172373, 6.636723, 22.15543], [0.721107, 1.18628, 0.41057], [2.172373, 3.612797, 1.04799], [0.721107, 6.07786, 1.654497], [2.172373, 8.482626, 2.43604], [0.721107, 2.153041, 3.170062], [2.172373, 4.634819, 3.706411], [0.721107, 6.969732, 4.358628], [2.172373, 2.658675, 5.583309], [2.172373, 7.520952, 16.382705], [0.721107, 1.277627, 15.784224], [2.172373, 3.648886, 15.05628], [0.721107, 6.07953, 14.312937], [2.172373, -0.187838, 13.683051], [0.721107, 2.218915, 13.018023], [2.172373, 4.634779, 12.289835], [0.721107, 7.057175, 11.613167], [2.172373, 0.765828, 10.952833], [0.721107, 3.188224, 10.276165], [2.172373, 5.604088, 9.547977], [0.721107, 8.010841, 8.882949], [2.172373, 1.743473, 8.253064], [0.721107, 4.174116, 7.50972], [2.172373, 6.545376, 6.781776], [0.721107, 0.302051, 6.183296], [3.623639, 5.164327, 16.982692], [5.074905, 0.85327, 18.207372], [3.623639, 3.188183, 18.85959], [5.074905, 5.669962, 19.395938], [3.623639, -0.659623, 20.12996], [5.074905, 1.745143, 20.911504], [3.623639, 4.210205, 21.51801], [5.074905, 6.636723, 22.15543], [3.623639, 1.18628, 0.41057], [5.074905, 3.612797, 1.04799], [3.623639, 6.07786, 1.654497], [5.074905, 8.482626, 2.43604], [3.623639, 2.153041, 3.170062], [5.074905, 4.634819, 3.706411], [3.623639, 6.969732, 4.358628], [5.074905, 2.658675, 5.583309], [5.074905, 7.520952, 16.382705], [3.623639, 1.277627, 15.784224], [5.074905, 3.648886, 15.05628], [3.623639, 6.07953, 14.312937], [5.074905, -0.187838, 13.683051], [3.623639, 2.218915, 13.018023], [5.074905, 4.634779, 12.289835], [3.623639, 7.057175, 11.613167], [5.074905, 0.765828, 10.952833], [3.623639, 3.188224, 10.276165], [5.074905, 5.604088, 9.547977], [3.623639, 8.010841, 8.882949], [5.074905, 1.743473, 8.253064], [3.623639, 4.174116, 7.50972], [5.074905, 6.545376, 6.781776], [3.623639, 0.302051, 6.183296], [6.526171, 5.164327, 16.982692], [7.977437, 0.85327, 18.207372], [6.526171, 3.188183, 18.85959], [7.977437, 5.669962, 19.395938], [6.526171, -0.659623, 20.12996], [7.977437, 1.745143, 20.911504], [6.526171, 4.210205, 21.51801], [7.977437, 6.636723, 22.15543], [6.526171, 1.18628, 0.41057], [7.977437, 3.612797, 1.04799], [6.526171, 6.07786, 1.654497], [7.977437, 8.482626, 2.43604], [6.526171, 2.153041, 3.170062], [7.977437, 4.634819, 3.706411], [6.526171, 6.969732, 4.358628], [7.977437, 2.658675, 5.583309], [7.977437, 7.520952, 16.382705], [6.526171, 1.277627, 15.784224], [7.977437, 3.648886, 15.05628], [6.526171, 6.07953, 14.312937], [7.977437, -0.187838, 13.683051], [6.526171, 2.218915, 13.018023], [7.977437, 4.634779, 12.289835], [6.526171, 7.057175, 11.613167], [7.977437, 0.765828, 10.952833], [6.526171, 3.188224, 10.276165], [7.977437, 5.604088, 9.547977], [6.526171, 8.010841, 8.882949], [7.977437, 1.743473, 8.253064], [6.526171, 4.174116, 7.50972], [7.977437, 6.545376, 6.781776], [6.526171, 0.302051, 6.183296]]}, "relaxed_by_dft_angstrom": {"symbols": ["Ag", "Ag", "Ag", "Ag", "Ag", "Ag", "Ag", "Ag", "Ag", "Ag", "Ag", "Ag", "Ag", "Ag", "Ag", "Ag", "Ag", "Ag", "Ag", "Ag", "Ag", "Ag", "Ag", "Ag", "Ag", "Ag", "Ag", "Ag", "Ag", "Ag", "Ag", "Ag", "Ag", "Ag", "Ag", "Ag", "Ag", "Ag", "Ag", "Ag", "Ag", "Ag", "Ag", "Ag", "Ag", "Ag", "Ag", "Ag", "Ag", "Ag", "Ag", "Ag", "Ag", "Ag", "Ag", "Ag", "Ag", "Ag", "Ag", "Ag", "Ag", "Ag", "Ag", "Ag", "Ag", "Ag", "Ag", "Ag", "Ag", "Ag", "Ag", "Ag", "Ag", "Ag", "Ag", "Ag", "Ag", "Ag", "Ag", "Ag", "Ag", "Ag", "Ag", "Ag", "Ag", "Ag", "Ag", "Ag", "Ag", "Ag", "Ag", "Ag", "Ag", "Ag", "Ag", "Ag"], "cell": [[8.707596, 0.0, 0.0], [0.0, 8.707596, 0.0], [0.0, -0.87076, 22.539511]], "positions": [[0.721107, 5.164327, 16.982692], [2.172373, 0.85327, 18.207372], [0.721107, 3.188183, 18.85959], [2.172373, 5.669962, 19.395938], [0.721107, -0.659623, 20.12996], [2.172373, 1.745143, 20.911504], [0.721107, 4.210205, 21.51801], [2.172373, 6.636723, 22.15543], [0.721107, 1.18628, 0.41057], [2.172373, 3.612797, 1.04799], [0.721107, 6.07786, 1.654497], [2.172373, 8.482626, 2.43604], [0.721107, 2.153041, 3.170062], [2.172373, 4.634819, 3.706411], [0.721107, 6.969732, 4.358628], [2.172373, 2.658675, 5.583309], [2.172373, 7.520952, 16.382705], [0.721107, 1.277627, 15.784224], [2.172373, 3.648886, 15.05628], [0.721107, 6.07953, 14.312937], [2.172373, -0.187838, 13.683051], [0.721107, 2.218915, 13.018023], [2.172373, 4.634779, 12.289835], [0.721107, 7.057175, 11.613167], [2.172373, 0.765828, 10.952833], [0.721107, 3.188224, 10.276165], [2.172373, 5.604088, 9.547977], [0.721107, 8.010841, 8.882949], [2.172373, 1.743473, 8.253064], [0.721107, 4.174116, 7.50972], [2.172373, 6.545376, 6.781776], [0.721107, 0.302051, 6.183296], [3.623639, 5.164327, 16.982692], [5.074905, 0.85327, 18.207372], [3.623639, 3.188183, 18.85959], [5.074905, 5.669962, 19.395938], [3.623639, -0.659623, 20.12996], [5.074905, 1.745143, 20.911504], [3.623639, 4.210205, 21.51801], [5.074905, 6.636723, 22.15543], [3.623639, 1.18628, 0.41057], [5.074905, 3.612797, 1.04799], [3.623639, 6.07786, 1.654497], [5.074905, 8.482626, 2.43604], [3.623639, 2.153041, 3.170062], [5.074905, 4.634819, 3.706411], [3.623639, 6.969732, 4.358628], [5.074905, 2.658675, 5.583309], [5.074905, 7.520952, 16.382705], [3.623639, 1.277627, 15.784224], [5.074905, 3.648886, 15.05628], [3.623639, 6.07953, 14.312937], [5.074905, -0.187838, 13.683051], [3.623639, 2.218915, 13.018023], [5.074905, 4.634779, 12.289835], [3.623639, 7.057175, 11.613167], [5.074905, 0.765828, 10.952833], [3.623639, 3.188224, 10.276165], [5.074905, 5.604088, 9.547977], [3.623639, 8.010841, 8.882949], [5.074905, 1.743473, 8.253064], [3.623639, 4.174116, 7.50972], [5.074905, 6.545376, 6.781776], [3.623639, 0.302051, 6.183296], [6.526171, 5.164327, 16.982692], [7.977437, 0.85327, 18.207372], [6.526171, 3.188183, 18.85959], [7.977437, 5.669962, 19.395938], [6.526171, -0.659623, 20.12996], [7.977437, 1.745143, 20.911504], [6.526171, 4.210205, 21.51801], [7.977437, 6.636723, 22.15543], [6.526171, 1.18628, 0.41057], [7.977437, 3.612797, 1.04799], [6.526171, 6.07786, 1.654497], [7.977437, 8.482626, 2.43604], [6.526171, 2.153041, 3.170062], [7.977437, 4.634819, 3.706411], [6.526171, 6.969732, 4.358628], [7.977437, 2.658675, 5.583309], [7.977437, 7.520952, 16.382705], [6.526171, 1.277627, 15.784224], [7.977437, 3.648886, 15.05628], [6.526171, 6.07953, 14.312937], [7.977437, -0.187838, 13.683051], [6.526171, 2.218915, 13.018023], [7.977437, 4.634779, 12.289835], [6.526171, 7.057175, 11.613167], [7.977437, 0.765828, 10.952833], [6.526171, 3.188224, 10.276165], [7.977437, 5.604088, 9.547977], [6.526171, 8.010841, 8.882949], [7.977437, 1.743473, 8.253064], [6.526171, 4.174116, 7.50972], [7.977437, 6.545376, 6.781776], [6.526171, 0.302051, 6.183296]]}}, {"cell": "Σ9(221) tilt boundary with one Te", "site": "in place of one Ag, 0.0 Å from site 1, with like sites only 2.90 Å apart, 10 neighbours at 2.81–3.00 Å and the next at 3.99", "energy_from_the_grain_eV": -0.239, "k_mesh": [4, 4, 2], "energy_eV": -729364.7541727683, "stress_GPa": [[0.2135, -0.0, -0.0], [-0.0, -0.7441, -0.0095], [-0.0, -0.0095, -0.8605]], "total_site_moment_bohr_magnetons": 0.0, "start_made_by": "relaxation in the learned potential PET-OMat", "start_angstrom": {"symbols": ["Ag", "Ag", "Ag", "Ag", "Ag", "Ag", "Ag", "Ag", "Ag", "Ag", "Ag", "Ag", "Ag", "Ag", "Ag", "Ag", "Ag", "Ag", "Ag", "Ag", "Ag", "Ag", "Ag", "Ag", "Ag", "Ag", "Ag", "Ag", "Ag", "Ag", "Ag", "Ag", "Ag", "Ag", "Ag", "Ag", "Ag", "Ag", "Ag", "Ag", "Ag", "Ag", "Ag", "Ag", "Ag", "Ag", "Ag", "Ag", "Ag", "Ag", "Ag", "Ag", "Ag", "Ag", "Ag", "Ag", "Ag", "Ag", "Ag", "Ag", "Ag", "Ag", "Ag", "Ag", "Ag", "Ag", "Ag", "Ag", "Ag", "Ag", "Ag", "Ag", "Ag", "Ag", "Ag", "Ag", "Ag", "Ag", "Te", "Ag", "Ag", "Ag", "Ag", "Ag", "Ag", "Ag", "Ag", "Ag", "Ag", "Ag", "Ag", "Ag", "Ag", "Ag", "Ag", "Ag"], "cell": [[8.707596, 0.0, 0.0], [0.0, 8.707596, 0.0], [0.0, -0.87076, 22.539511]], "positions": [[0.723636, 5.172166, 16.982796], [2.173317, 0.865137, 18.200868], [0.723907, 3.190914, 18.845365], [2.173317, 5.666053, 19.388841], [0.723069, -0.663376, 20.102609], [2.173317, 1.739648, 20.897533], [0.724822, 4.200517, 21.499448], [2.173317, 6.633046, 22.128032], [0.726002, 1.180914, 0.379738], [2.173317, 3.595718, 1.031377], [0.73366, 6.06847, 1.626788], [2.173317, 8.482732, 2.41111], [0.720616, 2.129093, 3.172338], [2.173317, 4.615177, 3.675248], [0.779799, 6.971511, 4.370606], [2.173317, 2.678697, 5.588294], [2.173317, 7.526476, 16.396279], [0.72361, 1.285505, 15.788573], [2.173317, 3.658939, 15.070173], [0.72381, 6.088957, 14.325023], [2.173317, -0.178044, 13.701726], [0.725234, 2.232988, 13.040817], [2.173317, 4.647306, 12.307267], [0.722294, 7.070916, 11.638714], [2.173317, 0.783263, 10.980081], [0.722397, 3.203699, 10.30407], [2.173317, 5.619051, 9.57418], [0.724624, 8.041443, 8.930504], [2.173317, 1.775187, 8.28137], [0.722277, 4.179149, 7.528338], [2.173317, 6.561083, 6.825834], [0.743293, 0.319593, 6.220259], [3.622998, 5.172166, 16.982796], [5.072813, 0.860116, 18.195323], [3.622727, 3.190914, 18.845365], [5.074445, 5.666888, 19.381197], [3.623565, -0.663376, 20.102609], [5.073389, 1.739441, 20.879305], [3.621812, 4.200517, 21.499448], [5.072445, 6.628405, 22.116259], [3.620632, 1.180914, 0.379738], [5.06754, 3.589164, 1.010644], [3.612974, 6.06847, 1.626788], [5.054829, 8.483759, 2.347448], [3.626018, 2.129093, 3.172338], [5.042068, 4.592246, 3.654689], [3.566836, 6.971511, 4.370606], [5.080985, 2.658809, 5.587201], [5.074681, 7.523823, 16.392042], [3.623024, 1.285505, 15.788573], [5.074835, 3.656964, 15.070883], [3.622824, 6.088957, 14.325023], [5.07448, -0.177896, 13.706522], [3.621401, 2.232988, 13.040817], [5.075113, 4.644774, 12.314124], [3.62434, 7.070916, 11.638714], [5.072953, 0.787939, 10.996361], [3.624237, 3.203699, 10.30407], [5.075219, 5.608679, 9.590071], [3.62201, 8.041443, 8.930504], [5.064644, 1.765629, 8.290348], [3.624357, 4.179149, 7.528338], [5.035212, 6.569872, 6.905944], [3.603341, 0.319593, 6.220259], [6.527115, 5.175188, 16.980698], [7.981417, 0.860116, 18.195323], [6.527115, 3.185129, 18.82593], [7.979785, 5.666888, 19.381197], [6.527115, -0.666568, 20.092837], [7.980842, 1.739441, 20.879305], [6.527115, 4.188903, 21.466164], [7.981786, 6.628405, 22.116259], [6.527115, 1.183525, 0.356385], [7.98669, 3.589164, 1.010644], [6.527115, 6.025482, 1.548065], [7.999402, 8.483759, 2.347448], [6.527115, 2.16327, 3.132895], [8.012162, 4.592246, 3.654689], [6.527115, 6.996638, 4.39874], [7.973245, 2.658809, 5.587201], [7.97955, 7.523823, 16.392042], [6.527115, 1.284671, 15.791691], [7.979396, 3.656964, 15.070883], [6.527115, 6.088235, 14.32917], [7.979751, -0.177896, 13.706522], [6.527115, 2.2311, 13.0478], [7.979117, 4.644774, 12.314124], [6.527115, 7.06709, 11.654452], [7.981277, 0.787939, 10.996361], [6.527115, 3.196477, 10.311638], [7.979011, 5.608679, 9.590071], [6.527115, 8.030999, 8.973347], [7.989586, 1.765629, 8.290348], [6.527115, 4.173959, 7.547793], [8.019018, 6.569872, 6.905944], [6.527115, 0.342473, 6.332285]]}, "relaxed_by_dft_angstrom": {"symbols": ["Ag", "Ag", "Ag", "Ag", "Ag", "Ag", "Ag", "Ag", "Ag", "Ag", "Ag", "Ag", "Ag", "Ag", "Ag", "Ag", "Ag", "Ag", "Ag", "Ag", "Ag", "Ag", "Ag", "Ag", "Ag", "Ag", "Ag", "Ag", "Ag", "Ag", "Ag", "Ag", "Ag", "Ag", "Ag", "Ag", "Ag", "Ag", "Ag", "Ag", "Ag", "Ag", "Ag", "Ag", "Ag", "Ag", "Ag", "Ag", "Ag", "Ag", "Ag", "Ag", "Ag", "Ag", "Ag", "Ag", "Ag", "Ag", "Ag", "Ag", "Ag", "Ag", "Ag", "Ag", "Ag", "Ag", "Ag", "Ag", "Ag", "Ag", "Ag", "Ag", "Ag", "Ag", "Ag", "Ag", "Ag", "Ag", "Te", "Ag", "Ag", "Ag", "Ag", "Ag", "Ag", "Ag", "Ag", "Ag", "Ag", "Ag", "Ag", "Ag", "Ag", "Ag", "Ag", "Ag"], "cell": [[8.707596, 0.0, 0.0], [0.0, 8.707596, 0.0], [0.0, -0.87076, 22.539511]], "positions": [[0.72481, 5.17839, 16.984111], [2.173317, 0.864371, 18.207397], [0.723717, 3.191854, 18.831199], [2.173317, 5.666699, 19.390959], [0.723792, -0.673042, 20.099859], [2.173317, 1.743321, 20.894106], [0.723938, 4.198879, 21.497131], [2.173317, 6.627395, 22.137044], [0.726523, 1.180203, 0.374966], [2.173317, 3.59867, 1.033154], [0.732509, 6.068809, 1.630226], [2.173317, 8.488512, 2.421488], [0.721628, 2.126256, 3.172193], [2.173317, 4.611497, 3.678372], [0.784735, 6.963043, 4.370894], [2.173317, 2.679182, 5.586758], [2.173317, 7.530704, 16.410817], [0.723305, 1.292351, 15.795545], [2.173317, 3.655899, 15.078432], [0.724099, 6.093773, 14.330452], [2.173317, -0.176569, 13.705135], [0.725547, 2.2343, 13.037628], [2.173317, 4.644851, 12.310607], [0.721216, 7.068392, 11.638396], [2.173317, 0.777904, 10.977709], [0.723078, 3.201092, 10.296931], [2.173317, 5.614978, 9.574921], [0.724107, 8.037553, 8.919616], [2.173317, 1.769943, 8.273632], [0.72237, 4.183164, 7.51921], [2.173317, 6.557939, 6.824013], [0.741594, 0.320103, 6.200572], [3.621825, 5.17839, 16.984111], [5.072134, 0.857036, 18.203087], [3.622918, 3.191854, 18.831199], [5.07362, 5.671532, 19.381537], [3.622842, -0.673042, 20.099859], [5.07415, 1.741357, 20.878692], [3.622696, 4.198879, 21.497131], [5.074855, 6.630058, 22.126746], [3.620111, 1.180203, 0.374966], [5.067849, 3.591874, 1.021255], [3.614125, 6.068809, 1.630226], [5.052484, 8.493387, 2.35904], [3.625006, 2.126256, 3.172193], [5.041745, 4.588565, 3.66308], [3.561899, 6.963043, 4.370894], [5.074524, 2.664868, 5.591349], [5.074501, 7.528355, 16.403032], [3.62333, 1.292351, 15.795545], [5.074376, 3.655818, 15.079347], [3.622535, 6.093773, 14.330452], [5.075584, -0.175004, 13.710631], [3.621087, 2.2343, 13.037628], [5.07518, 4.644096, 12.316935], [3.625418, 7.068392, 11.638396], [5.075394, 0.784373, 10.993002], [3.623556, 3.201092, 10.296931], [5.076593, 5.605614, 9.585647], [3.622527, 8.037553, 8.919616], [5.064633, 1.758778, 8.282185], [3.624264, 4.183164, 7.51921], [5.030427, 6.565449, 6.897479], [3.60504, 0.320103, 6.200572], [6.527115, 5.179514, 16.980878], [7.982096, 0.857036, 18.203087], [6.527115, 3.186527, 18.817088], [7.98061, 5.671532, 19.381537], [6.527115, -0.674279, 20.090475], [7.98008, 1.741357, 20.878692], [6.527115, 4.188876, 21.468653], [7.979375, 6.630058, 22.126746], [6.527115, 1.185782, 0.361169], [7.986381, 3.591874, 1.021255], [6.527115, 6.027126, 1.555345], [8.001746, 8.493387, 2.35904], [6.527115, 2.152431, 3.149145], [8.012485, 4.588565, 3.66308], [6.527115, 6.991182, 4.397208], [7.979706, 2.664868, 5.591349], [7.97973, 7.528355, 16.403032], [6.527115, 1.295336, 15.80181], [7.979854, 3.655818, 15.079347], [6.527115, 6.093153, 14.333087], [7.978646, -0.175004, 13.710631], [6.527115, 2.23457, 13.048549], [7.97905, 4.644096, 12.316935], [6.527115, 7.066788, 11.649902], [7.978836, 0.784373, 10.993002], [6.527115, 3.19369, 10.304045], [7.977637, 5.605614, 9.585647], [6.527115, 8.026676, 8.953704], [7.989598, 1.758778, 8.282185], [6.527115, 4.181042, 7.534029], [8.023803, 6.565449, 6.897479], [6.527115, 0.35192, 6.30322]]}}, {"cell": "Σ9(221) tilt boundary with one Te", "site": "in place of one Ag, 0.2 Å from site 5, with like sites only 2.90 Å apart, 12 neighbours at 2.89–3.37 Å and the next at 3.90", "energy_from_the_grain_eV": -0.188, "k_mesh": [4, 4, 2], "energy_eV": -729364.7116548334, "stress_GPa": [[0.21, -0.0, -0.0], [-0.0, -0.6942, -0.058], [-0.0, -0.058, -0.7026]], "total_site_moment_bohr_magnetons": 0.0, "start_made_by": "relaxation in the learned potential PET-OMat", "start_angstrom": {"symbols": ["Ag", "Ag", "Ag", "Te", "Ag", "Ag", "Ag", "Ag", "Ag", "Ag", "Ag", "Ag", "Ag", "Ag", "Ag", "Ag", "Ag", "Ag", "Ag", "Ag", "Ag", "Ag", "Ag", "Ag", "Ag", "Ag", "Ag", "Ag", "Ag", "Ag", "Ag", "Ag", "Ag", "Ag", "Ag", "Ag", "Ag", "Ag", "Ag", "Ag", "Ag", "Ag", "Ag", "Ag", "Ag", "Ag", "Ag", "Ag", "Ag", "Ag", "Ag", "Ag", "Ag", "Ag", "Ag", "Ag", "Ag", "Ag", "Ag", "Ag", "Ag", "Ag", "Ag", "Ag", "Ag", "Ag", "Ag", "Ag", "Ag", "Ag", "Ag", "Ag", "Ag", "Ag", "Ag", "Ag", "Ag", "Ag", "Ag", "Ag", "Ag", "Ag", "Ag", "Ag", "Ag", "Ag", "Ag", "Ag", "Ag", "Ag", "Ag", "Ag", "Ag", "Ag", "Ag", "Ag"], "cell": [[8.707596, 0.0, 0.0], [0.0, 8.707596, 0.0], [0.0, -0.87076, 22.539511]], "positions": [[0.669388, 5.086543, 16.886129], [2.173317, 0.857538, 18.212836], [0.685513, 3.160375, 18.871386], [2.173317, 5.844897, 19.203193], [0.690166, -0.564432, 20.235003], [2.173317, 1.794548, 20.943925], [0.712404, 4.225828, 21.572577], [2.173317, 6.677187, 22.268296], [0.720348, 1.22162, 0.45551], [2.173317, 3.643169, 1.08819], [0.718722, 6.095078, 1.697138], [2.173317, 8.517041, 2.495431], [0.720708, 2.180195, 3.189095], [2.173317, 4.651897, 3.751073], [0.718817, 6.980956, 4.3779], [2.173317, 2.652343, 5.596781], [2.173317, 7.516262, 16.330726], [0.720801, 1.276914, 15.793161], [2.173317, 3.618865, 14.993454], [0.720115, 6.070705, 14.276105], [2.173317, -0.189881, 13.6685], [0.720395, 2.196025, 12.988072], [2.173317, 4.623583, 12.262149], [0.722297, 7.050036, 11.600102], [2.173317, 0.752848, 10.938401], [0.721009, 3.179842, 10.264527], [2.173317, 5.596716, 9.538546], [0.722021, 8.001333, 8.878349], [2.173317, 1.737834, 8.256956], [0.720894, 4.170062, 7.508981], [2.173317, 6.53898, 6.785209], [0.722267, 0.302453, 6.194805], [3.677246, 5.086543, 16.886129], [5.082737, 0.832847, 18.213167], [3.661121, 3.160375, 18.871386], [5.129317, 5.691188, 19.393268], [3.656469, -0.564432, 20.235003], [5.084295, 1.785305, 20.938921], [3.63423, 4.225828, 21.572577], [5.083893, 6.656138, 22.205468], [3.626286, 1.22162, 0.45551], [5.081977, 3.639707, 1.080481], [3.627912, 6.095078, 1.697138], [5.078269, 8.506903, 2.469716], [3.625926, 2.180195, 3.189095], [5.07562, 4.646981, 3.744035], [3.627817, 6.980956, 4.3779], [5.077792, 2.652304, 5.595532], [5.077807, 7.509046, 16.367129], [3.625833, 1.276914, 15.793161], [5.083832, 3.614689, 15.002003], [3.626519, 6.070705, 14.276105], [5.07478, -0.195328, 13.677409], [3.626239, 2.196025, 12.988072], [5.079268, 4.622155, 12.268743], [3.624337, 7.050036, 11.600102], [5.076659, 0.750591, 10.941136], [3.625625, 3.179842, 10.264527], [5.076922, 5.597264, 9.54447], [3.624613, 8.001333, 8.878349], [5.075701, 1.735919, 8.255459], [3.62574, 4.170062, 7.508981], [5.076713, 6.538706, 6.78692], [3.624367, 0.302453, 6.194805], [6.527115, 5.130695, 16.951562], [7.971494, 0.832847, 18.213167], [6.527115, 3.188208, 18.8645], [7.924913, 5.691188, 19.393268], [6.527115, -0.632701, 20.176735], [7.969935, 1.785305, 20.938921], [6.527115, 4.238245, 21.533874], [7.970337, 6.656138, 22.205468], [6.527115, 1.217415, 0.439554], [7.972253, 3.639707, 1.080481], [6.527115, 6.091869, 1.690759], [7.975961, 8.506903, 2.469716], [6.527115, 2.173671, 3.18641], [7.978611, 4.646981, 3.744035], [6.527115, 6.980402, 4.374488], [7.976438, 2.652304, 5.595532], [7.976423, 7.509046, 16.367129], [6.527115, 1.262404, 15.783742], [7.970398, 3.614689, 15.002003], [6.527115, 6.066982, 14.297065], [7.97945, -0.195328, 13.677409], [6.527115, 2.195001, 12.993367], [7.974962, 4.622155, 12.268743], [6.527115, 7.049504, 11.611258], [7.977571, 0.750591, 10.941136], [6.527115, 3.176704, 10.264972], [7.977308, 5.597264, 9.54447], [6.527115, 7.999885, 8.881752], [7.978529, 1.735919, 8.255459], [6.527115, 4.16975, 7.511973], [7.977517, 6.538706, 6.78692], [6.527115, 0.300418, 6.195723]]}, "relaxed_by_dft_angstrom": {"symbols": ["Ag", "Ag", "Ag", "Te", "Ag", "Ag", "Ag", "Ag", "Ag", "Ag", "Ag", "Ag", "Ag", "Ag", "Ag", "Ag", "Ag", "Ag", "Ag", "Ag", "Ag", "Ag", "Ag", "Ag", "Ag", "Ag", "Ag", "Ag", "Ag", "Ag", "Ag", "Ag", "Ag", "Ag", "Ag", "Ag", "Ag", "Ag", "Ag", "Ag", "Ag", "Ag", "Ag", "Ag", "Ag", "Ag", "Ag", "Ag", "Ag", "Ag", "Ag", "Ag", "Ag", "Ag", "Ag", "Ag", "Ag", "Ag", "Ag", "Ag", "Ag", "Ag", "Ag", "Ag", "Ag", "Ag", "Ag", "Ag", "Ag", "Ag", "Ag", "Ag", "Ag", "Ag", "Ag", "Ag", "Ag", "Ag", "Ag", "Ag", "Ag", "Ag", "Ag", "Ag", "Ag", "Ag", "Ag", "Ag", "Ag", "Ag", "Ag", "Ag", "Ag", "Ag", "Ag", "Ag"], "cell": [[8.707596, 0.0, 0.0], [0.0, 8.707596, 0.0], [0.0, -0.87076, 22.539511]], "positions": [[0.671111, 5.092648, 16.89814], [2.173317, 0.860499, 18.210135], [0.680428, 3.155325, 18.857495], [2.173317, 5.814218, 19.263253], [0.688835, -0.560486, 20.219432], [2.173317, 1.794809, 20.935353], [0.711675, 4.227753, 21.565987], [2.173317, 6.683227, 22.271179], [0.720074, 1.217748, 0.444523], [2.173317, 3.643282, 1.08801], [0.721322, 6.097282, 1.697498], [2.173317, 8.52464, 2.499776], [0.720656, 2.177635, 3.186704], [2.173317, 4.648915, 3.762045], [0.718173, 6.978831, 4.375683], [2.173317, 2.645365, 5.593899], [2.173317, 7.514179, 16.353077], [0.720053, 1.271418, 15.794889], [2.173317, 3.612659, 15.019205], [0.721158, 6.070083, 14.289316], [2.173317, -0.190769, 13.675918], [0.721491, 2.199104, 12.990117], [2.173317, 4.621006, 12.2728], [0.720974, 7.048026, 11.606632], [2.173317, 0.752305, 10.939457], [0.720493, 3.180531, 10.258595], [2.173317, 5.594854, 9.540802], [0.721778, 8.000646, 8.877686], [2.173317, 1.733387, 8.251955], [0.719986, 4.174161, 7.493835], [2.173317, 6.53526, 6.782698], [0.720677, 0.299017, 6.185984], [3.675523, 5.092648, 16.89814], [5.089495, 0.838443, 18.212254], [3.666206, 3.155325, 18.857495], [5.133323, 5.70678, 19.382707], [3.657799, -0.560486, 20.219432], [5.083159, 1.788469, 20.934969], [3.634959, 4.227753, 21.565987], [5.078668, 6.656902, 22.199837], [3.62656, 1.217748, 0.444523], [5.080504, 3.644643, 1.077586], [3.625312, 6.097282, 1.697498], [5.077882, 8.514498, 2.475601], [3.625978, 2.177635, 3.186704], [5.076782, 4.647255, 3.750661], [3.628461, 6.978831, 4.375683], [5.077379, 2.646812, 5.58804], [5.079078, 7.507188, 16.388296], [3.626581, 1.271418, 15.794889], [5.081733, 3.607896, 15.021065], [3.625476, 6.070083, 14.289316], [5.075286, -0.195238, 13.685616], [3.625143, 2.199104, 12.990117], [5.079577, 4.621131, 12.274629], [3.62566, 7.048026, 11.606632], [5.077194, 0.752675, 10.940981], [3.626141, 3.180531, 10.258595], [5.078852, 5.595854, 9.543201], [3.624856, 8.000646, 8.877686], [5.07599, 1.73367, 8.247761], [3.626648, 4.174161, 7.493835], [5.077385, 6.535438, 6.782335], [3.625957, 0.299017, 6.185984], [6.527115, 5.129522, 16.950892], [7.964735, 0.838443, 18.212254], [6.527115, 3.19369, 18.85852], [7.920907, 5.70678, 19.382707], [6.527115, -0.63131, 20.172466], [7.971071, 1.788469, 20.934969], [6.527115, 4.244221, 21.522971], [7.975562, 6.656902, 22.199837], [6.527115, 1.214792, 0.432586], [7.973726, 3.644643, 1.077586], [6.527115, 6.096466, 1.685207], [7.976348, 8.514498, 2.475601], [6.527115, 2.171052, 3.181191], [7.977448, 4.647255, 3.750661], [6.527115, 6.98076, 4.369864], [7.976851, 2.646812, 5.58804], [7.975152, 7.507188, 16.388296], [6.527115, 1.257763, 15.780951], [7.972497, 3.607896, 15.021065], [6.527115, 6.067508, 14.305474], [7.978944, -0.195238, 13.685616], [6.527115, 2.202474, 12.992007], [7.974653, 4.621131, 12.274629], [6.527115, 7.050797, 11.617119], [7.977036, 0.752675, 10.940981], [6.527115, 3.177079, 10.256431], [7.975378, 5.595854, 9.543201], [6.527115, 8.000259, 8.879753], [7.97824, 1.73367, 8.247761], [6.527115, 4.172649, 7.493967], [7.976845, 6.535438, 6.782335], [6.527115, 0.298341, 6.181728]]}}, {"cell": "Σ9(221) tilt boundary with one Te", "site": "in place of one Ag, 0.1 Å from site 2, with like sites only 2.90 Å apart, 10 neighbours at 2.77–3.06 Å and the next at 3.61", "energy_from_the_grain_eV": -0.177, "k_mesh": [4, 4, 2], "energy_eV": -729364.7064118597, "stress_GPa": [[0.2385, -0.0, -0.0], [-0.0, -0.8098, 0.0401], [-0.0, 0.0401, -0.5737]], "total_site_moment_bohr_magnetons": 0.0, "start_made_by": "relaxation in the learned potential PET-OMat", "start_angstrom": {"symbols": ["Ag", "Ag", "Ag", "Ag", "Ag", "Ag", "Ag", "Ag", "Ag", "Ag", "Ag", "Ag", "Ag", "Ag", "Ag", "Ag", "Ag", "Ag", "Ag", "Ag", "Ag", "Ag", "Ag", "Ag", "Ag", "Ag", "Ag", "Ag", "Ag", "Ag", "Ag", "Ag", "Ag", "Ag", "Ag", "Ag", "Ag", "Ag", "Ag", "Ag", "Ag", "Ag", "Ag", "Ag", "Ag", "Ag", "Ag", "Ag", "Ag", "Ag", "Ag", "Ag", "Ag", "Ag", "Ag", "Ag", "Ag", "Ag", "Ag", "Ag", "Ag", "Ag", "Ag", "Ag", "Ag", "Ag", "Te", "Ag", "Ag", "Ag", "Ag", "Ag", "Ag", "Ag", "Ag", "Ag", "Ag", "Ag", "Ag", "Ag", "Ag", "Ag", "Ag", "Ag", "Ag", "Ag", "Ag", "Ag", "Ag", "Ag", "Ag", "Ag", "Ag", "Ag", "Ag", "Ag"], "cell": [[8.707596, 0.0, 0.0], [0.0, 8.707596, 0.0], [0.0, -0.87076, 22.539511]], "positions": [[0.741278, 5.177484, 16.969161], [2.173317, 0.816408, 18.220858], [0.778395, 3.182017, 18.856503], [2.173317, 5.683677, 19.405325], [0.73746, -0.648299, 20.195686], [2.173317, 1.755055, 20.937986], [0.727647, 4.233841, 21.529803], [2.173317, 6.640769, 22.199625], [0.726038, 1.191718, 0.454751], [2.173317, 3.626973, 1.064209], [0.722124, 6.081287, 1.680538], [2.173317, 8.485142, 2.468297], [0.722799, 2.157265, 3.190714], [2.173317, 4.634392, 3.72199], [0.722679, 6.964889, 4.375952], [2.173317, 2.662808, 5.59634], [2.173317, 7.538395, 16.35117], [0.719375, 1.286055, 15.783963], [2.173317, 3.644586, 15.052148], [0.72494, 6.076674, 14.293842], [2.173317, -0.187462, 13.670431], [0.726139, 2.218507, 13.008216], [2.173317, 4.63236, 12.280542], [0.721983, 7.057537, 11.602907], [2.173317, 0.765904, 10.948217], [0.723239, 3.188609, 10.268989], [2.173317, 5.606129, 9.546647], [0.722219, 8.013525, 8.880606], [2.173317, 1.742318, 8.254597], [0.722505, 4.1778, 7.512725], [2.173317, 6.547656, 6.79058], [0.72254, 0.304719, 6.182958], [3.605356, 5.177484, 16.969161], [5.034818, 0.758128, 18.221813], [3.568239, 3.182017, 18.856503], [5.038026, 5.78864, 19.373026], [3.609174, -0.648299, 20.195686], [5.040749, 1.728491, 20.97551], [3.618987, 4.233841, 21.529803], [5.072696, 6.639238, 22.193263], [3.620596, 1.191718, 0.454751], [5.073871, 3.626378, 1.076226], [3.62451, 6.081287, 1.680538], [5.07599, 8.48656, 2.47011], [3.623835, 2.157265, 3.190714], [5.076301, 4.636633, 3.729576], [3.623955, 6.964889, 4.375952], [5.074158, 2.660517, 5.595472], [5.067568, 7.519241, 16.340861], [3.627259, 1.286055, 15.783963], [5.070491, 3.656618, 15.018783], [3.621695, 6.076674, 14.293842], [5.070593, -0.183538, 13.658533], [3.620495, 2.218507, 13.008216], [5.074475, 4.636296, 12.265627], [3.624652, 7.057537, 11.602907], [5.075111, 0.769903, 10.943395], [3.623395, 3.188609, 10.268989], [5.075716, 5.607273, 9.53968], [3.624415, 8.013525, 8.880606], [5.075286, 1.743859, 8.252116], [3.624129, 4.1778, 7.512725], [5.075848, 6.548, 6.78792], [3.624094, 0.304719, 6.182958], [6.527115, 5.215511, 16.924472], [8.019412, 0.758128, 18.221813], [6.527115, 3.197155, 18.818867], [8.016204, 5.78864, 19.373026], [6.527115, -0.645226, 20.201028], [8.013481, 1.728491, 20.97551], [6.527115, 4.23816, 21.557975], [7.981534, 6.639238, 22.193263], [6.527115, 1.194389, 0.453895], [7.980359, 3.626378, 1.076226], [6.527115, 6.082801, 1.677982], [7.97824, 8.48656, 2.47011], [6.527115, 2.155669, 3.194249], [7.97793, 4.636633, 3.729576], [6.527115, 6.965256, 4.374054], [7.980073, 2.660517, 5.595472], [7.986662, 7.519241, 16.340861], [6.527115, 1.254304, 15.757863], [7.983739, 3.656618, 15.018783], [6.527115, 6.084728, 14.275291], [7.983637, -0.183538, 13.658533], [6.527115, 2.221349, 13.002513], [7.979755, 4.636296, 12.265627], [6.527115, 7.061886, 11.596852], [7.979119, 0.769903, 10.943395], [6.527115, 3.1891, 10.265784], [7.978514, 5.607273, 9.53968], [6.527115, 8.01452, 8.877977], [7.978944, 1.743859, 8.252116], [6.527115, 4.176973, 7.509076], [7.978382, 6.548, 6.78792], [6.527115, 0.30476, 6.181508]]}, "relaxed_by_dft_angstrom": {"symbols": ["Ag", "Ag", "Ag", "Ag", "Ag", "Ag", "Ag", "Ag", "Ag", "Ag", "Ag", "Ag", "Ag", "Ag", "Ag", "Ag", "Ag", "Ag", "Ag", "Ag", "Ag", "Ag", "Ag", "Ag", "Ag", "Ag", "Ag", "Ag", "Ag", "Ag", "Ag", "Ag", "Ag", "Ag", "Ag", "Ag", "Ag", "Ag", "Ag", "Ag", "Ag", "Ag", "Ag", "Ag", "Ag", "Ag", "Ag", "Ag", "Ag", "Ag", "Ag", "Ag", "Ag", "Ag", "Ag", "Ag", "Ag", "Ag", "Ag", "Ag", "Ag", "Ag", "Ag", "Ag", "Ag", "Ag", "Te", "Ag", "Ag", "Ag", "Ag", "Ag", "Ag", "Ag", "Ag", "Ag", "Ag", "Ag", "Ag", "Ag", "Ag", "Ag", "Ag", "Ag", "Ag", "Ag", "Ag", "Ag", "Ag", "Ag", "Ag", "Ag", "Ag", "Ag", "Ag", "Ag"], "cell": [[8.707596, 0.0, 0.0], [0.0, 8.707596, 0.0], [0.0, -0.87076, 22.539511]], "positions": [[0.740065, 5.172015, 16.976137], [2.173317, 0.82226, 18.218761], [0.779923, 3.182654, 18.855315], [2.173317, 5.695017, 19.40599], [0.73622, -0.645256, 20.188832], [2.173317, 1.757265, 20.936792], [0.729988, 4.234649, 21.527242], [2.173317, 6.642083, 22.203212], [0.723903, 1.193676, 0.448523], [2.173317, 3.63072, 1.069062], [0.722725, 6.078919, 1.682311], [2.173317, 8.49292, 2.471204], [0.723557, 2.152395, 3.190727], [2.173317, 4.634336, 3.736421], [0.72344, 6.964633, 4.371143], [2.173317, 2.657217, 5.596239], [2.173317, 7.531353, 16.370362], [0.722765, 1.278945, 15.778273], [2.173317, 3.636806, 15.065683], [0.724845, 6.07593, 14.302484], [2.173317, -0.190765, 13.672985], [0.725738, 2.223874, 13.007522], [2.173317, 4.634447, 12.28396], [0.721172, 7.059238, 11.604668], [2.173317, 0.768283, 10.949042], [0.723474, 3.19073, 10.260539], [2.173317, 5.605186, 9.545218], [0.72263, 8.013602, 8.876104], [2.173317, 1.7361, 8.248868], [0.721223, 4.18244, 7.498697], [2.173317, 6.542155, 6.784644], [0.722767, 0.301696, 6.16747], [3.606569, 5.172015, 16.976137], [5.031221, 0.758892, 18.217901], [3.566711, 3.182654, 18.855315], [5.035337, 5.796684, 19.380398], [3.610414, -0.645256, 20.188832], [5.041516, 1.737108, 20.971941], [3.616646, 4.234649, 21.527242], [5.073556, 6.637689, 22.195861], [3.622731, 1.193676, 0.448523], [5.076049, 3.62855, 1.078266], [3.623909, 6.078919, 1.682311], [5.076018, 8.492682, 2.47558], [3.623077, 2.152395, 3.190727], [5.074441, 4.633732, 3.738606], [3.623194, 6.964633, 4.371143], [5.075435, 2.65497, 5.59219], [5.065331, 7.516072, 16.355828], [3.623869, 1.278945, 15.778273], [5.07192, 3.649344, 15.039987], [3.621789, 6.07593, 14.302484], [5.071787, -0.182459, 13.666108], [3.620896, 2.223874, 13.007522], [5.073471, 4.636225, 12.271875], [3.625462, 7.059238, 11.604668], [5.076488, 0.772291, 10.943684], [3.623161, 3.19073, 10.260539], [5.076156, 5.607842, 9.539246], [3.624004, 8.013602, 8.876104], [5.075924, 1.73994, 8.244151], [3.625411, 4.18244, 7.498697], [5.075222, 6.546857, 6.78155], [3.623867, 0.301696, 6.16747], [6.527115, 5.226715, 16.936903], [8.023009, 0.758892, 18.217901], [6.527115, 3.186706, 18.811663], [8.018893, 5.796684, 19.380398], [6.527115, -0.646184, 20.193326], [8.012714, 1.737108, 20.971941], [6.527115, 4.241887, 21.549614], [7.980674, 6.637689, 22.195861], [6.527115, 1.195268, 0.445202], [7.978181, 3.62855, 1.078266], [6.527115, 6.081353, 1.678404], [7.978212, 8.492682, 2.47558], [6.527115, 2.147551, 3.196892], [7.97979, 4.633732, 3.738606], [6.527115, 6.961398, 4.368089], [7.978795, 2.65497, 5.59219], [7.988899, 7.516072, 16.355828], [6.527115, 1.252245, 15.75849], [7.98231, 3.649344, 15.039987], [6.527115, 6.081898, 14.284244], [7.982443, -0.182459, 13.666108], [6.527115, 2.229243, 13.003343], [7.980759, 4.636225, 12.271875], [6.527115, 7.062802, 11.603256], [7.977742, 0.772291, 10.943684], [6.527115, 3.192613, 10.256457], [7.978074, 5.607842, 9.539246], [6.527115, 8.013402, 8.875473], [7.978306, 1.73994, 8.244151], [6.527115, 4.183676, 7.492876], [7.979008, 6.546857, 6.78155], [6.527115, 0.299102, 6.165804]]}}, {"cell": "clean Σ5(100) twist boundary", "dft_version": "0.2.0", "k_mesh": [4, 4, 2], "energy_eV": -760389.0121489483, "stress_GPa": [[1.06, -0.0286, 0.0035], [-0.0286, 1.1029, 0.0017], [0.0035, 0.0017, 0.3469]], "total_site_moment_bohr_magnetons": 0.0, "start_made_by": "relaxation in the learned potential PET-OMat", "start_angstrom": {"symbols": ["Ag", "Ag", "Ag", "Ag", "Ag", "Ag", "Ag", "Ag", "Ag", "Ag", "Ag", "Ag", "Ag", "Ag", "Ag", "Ag", "Ag", "Ag", "Ag", "Ag", "Ag", "Ag", "Ag", "Ag", "Ag", "Ag", "Ag", "Ag", "Ag", "Ag", "Ag", "Ag", "Ag", "Ag", "Ag", "Ag", "Ag", "Ag", "Ag", "Ag", "Ag", "Ag", "Ag", "Ag", "Ag", "Ag", "Ag", "Ag", "Ag", "Ag", "Ag", "Ag", "Ag", "Ag", "Ag", "Ag", "Ag", "Ag", "Ag", "Ag", "Ag", "Ag", "Ag", "Ag", "Ag", "Ag", "Ag", "Ag", "Ag", "Ag", "Ag", "Ag", "Ag", "Ag", "Ag", "Ag", "Ag", "Ag", "Ag", "Ag", "Ag", "Ag", "Ag", "Ag", "Ag", "Ag", "Ag", "Ag", "Ag", "Ag", "Ag", "Ag", "Ag", "Ag", "Ag", "Ag", "Ag", "Ag", "Ag", "Ag"], "cell": [[8.707596, -2.902532, 0.0], [2.902532, 8.707596, 0.0], [2.322026, 1.161013, 21.199068]], "positions": [[11.021211, 4.079211, 16.88076], [5.206446, 4.1582, 17.155065], [5.296016, 6.994522, 17.153913], [2.237293, 1.16633, 17.154943], [11.03289, 1.100667, 17.155405], [12.455213, 5.500447, 19.139728], [6.668747, 5.534104, 19.210138], [9.589259, 2.657854, 19.149111], [3.795747, 2.606174, 19.139265], [3.732892, 5.552141, 19.139755], [-0.008127, 0.016319, 0.010571], [8.709951, 0.014754, 0.010355], [8.705249, 2.922838, 0.026208], [5.210651, 4.075877, 21.194002], [2.883923, 5.822948, 0.010787], [1.460686, 1.498269, 2.080482], [10.183007, 1.446574, 2.080454], [10.120153, 4.392542, 2.080945], [4.32664, 4.340861, 2.071099], [7.247153, 1.464612, 2.010072], [2.894688, 2.919504, 4.33945], [2.883009, 5.898048, 4.064805], [11.678606, 5.832385, 4.065267], [8.619883, 0.004194, 4.066297], [8.709453, 2.840515, 4.065145], [4.288993, 7.327638, 14.664679], [9.570921, -0.274099, 14.938984], [9.044216, 3.734495, 14.664339], [11.366513, 2.102775, 14.664801], [4.868726, 3.152712, 14.665831], [9.279566, 1.719918, 12.680479], [2.859581, 2.92118, 12.670633], [11.018485, 4.080808, 12.609606], [4.670999, 5.236505, 12.680016], [12.765568, 6.440314, 12.679989], [11.311748, 2.048092, 10.610105], [4.931215, 3.218429, 10.609889], [4.352328, 7.274881, 10.625742], [9.563571, -0.276166, 10.594468], [8.984685, 3.780286, 10.610321], [4.636334, 5.278797, 8.539731], [1.150331, 0.558401, 8.540221], [9.2449, 1.762211, 8.540194], [2.897414, 2.917907, 8.610604], [11.056318, 4.077535, 8.549577], [9.626907, -0.328923, 6.555531], [9.047174, 3.846004, 6.554378], [2.549387, 4.89594, 6.555409], [4.871683, 3.26422, 6.555871], [4.344979, 7.272814, 6.281226], [5.216147, 1.176679, 16.88076], [11.01151, 7.060732, 17.155065], [8.198548, 1.189458, 17.153913], [8.042357, 4.068862, 17.154943], [8.130358, 6.905731, 17.155405], [6.650149, 2.597915, 19.139728], [9.571279, -0.27096, 19.210138], [6.686728, 8.462918, 19.149111], [9.600811, 5.508705, 19.139265], [6.635424, -0.252923, 19.139755], [5.796937, 2.918851, 0.010571], [5.807419, 5.819818, 0.010355], [2.900185, 0.020306, 0.026208], [11.015715, 6.978409, 21.194002], [5.786455, 0.017884, 0.010787], [7.26575, 4.400801, 2.080482], [7.280476, 7.251638, 2.080454], [4.315089, 1.49001, 2.080945], [7.229172, -1.464203, 2.071099], [4.344621, 7.269675, 2.010072], [8.699752, 5.822036, 4.33945], [5.785541, 0.092984, 4.064805], [5.873543, 2.929853, 4.065267], [5.717351, 5.809258, 4.066297], [2.904389, -0.062016, 4.065145], [7.191525, 1.522574, 14.664679], [6.668389, 5.530965, 14.938984], [3.239152, 0.831964, 14.664339], [8.463981, 7.907839, 14.664801], [10.673789, 6.055243, 14.665831], [6.377034, 7.524982, 12.680479], [8.664645, 5.823712, 12.670633], [5.213421, 1.178276, 12.609606], [7.573531, -0.568559, 12.680016], [6.960504, 3.537782, 12.679989], [5.506684, -0.85444, 10.610105], [10.736278, 6.120961, 10.609889], [7.25486, 1.469817, 10.625742], [6.661039, 5.528898, 10.594468], [3.179621, 0.877754, 10.610321], [7.538866, -0.526266, 8.539731], [6.955395, 3.460933, 8.540221], [6.342368, 7.567275, 8.540194], [8.702478, 5.820439, 8.610604], [5.251254, 1.175003, 8.549577], [6.724375, 5.476141, 6.555531], [3.24211, 0.943472, 6.554378], [5.451919, -0.909124, 6.555409], [10.676747, 6.166752, 6.555871], [7.247511, 1.46775, 6.281226]]}, "relaxed_by_dft_angstrom": {"symbols": ["Ag", "Ag", "Ag", "Ag", "Ag", "Ag", "Ag", "Ag", "Ag", "Ag", "Ag", "Ag", "Ag", "Ag", "Ag", "Ag", "Ag", "Ag", "Ag", "Ag", "Ag", "Ag", "Ag", "Ag", "Ag", "Ag", "Ag", "Ag", "Ag", "Ag", "Ag", "Ag", "Ag", "Ag", "Ag", "Ag", "Ag", "Ag", "Ag", "Ag", "Ag", "Ag", "Ag", "Ag", "Ag", "Ag", "Ag", "Ag", "Ag", "Ag", "Ag", "Ag", "Ag", "Ag", "Ag", "Ag", "Ag", "Ag", "Ag", "Ag", "Ag", "Ag", "Ag", "Ag", "Ag", "Ag", "Ag", "Ag", "Ag", "Ag", "Ag", "Ag", "Ag", "Ag", "Ag", "Ag", "Ag", "Ag", "Ag", "Ag", "Ag", "Ag", "Ag", "Ag", "Ag", "Ag", "Ag", "Ag", "Ag", "Ag", "Ag", "Ag", "Ag", "Ag", "Ag", "Ag", "Ag", "Ag", "Ag", "Ag"], "cell": [[8.707596, -2.902532, 0.0], [2.902532, 8.707596, 0.0], [2.322026, 1.161013, 21.199068]], "positions": [[11.021211, 4.079211, 16.88076], [5.206446, 4.1582, 17.155065], [5.296016, 6.994522, 17.153913], [2.237293, 1.16633, 17.154943], [11.03289, 1.100667, 17.155405], [12.455213, 5.500447, 19.139728], [6.668747, 5.534104, 19.210138], [9.58926, 2.657854, 19.149111], [3.795747, 2.606173, 19.139265], [3.732892, 5.552141, 19.139755], [-0.008127, 0.016319, 0.010571], [8.709951, 0.014754, 0.010355], [8.705249, 2.922838, 0.026208], [5.210651, 4.075877, 21.194002], [2.883923, 5.822948, 0.010787], [1.460686, 1.498269, 2.080482], [10.183007, 1.446574, 2.080455], [10.120153, 4.392542, 2.080945], [4.32664, 4.340861, 2.071099], [7.247153, 1.464611, 2.010072], [2.894688, 2.919504, 4.33945], [2.883009, 5.898048, 4.064805], [11.678607, 5.832385, 4.065267], [8.619883, 0.004194, 4.066297], [8.709453, 2.840515, 4.065145], [4.288993, 7.327638, 14.664679], [9.570921, -0.274099, 14.938984], [9.044217, 3.734495, 14.664339], [11.366513, 2.102775, 14.664801], [4.868726, 3.152711, 14.665831], [9.279566, 1.719918, 12.680479], [2.859581, 2.92118, 12.670633], [11.018485, 4.080808, 12.609606], [4.670999, 5.236505, 12.680016], [12.765568, 6.440314, 12.679989], [11.311748, 2.048092, 10.610105], [4.931215, 3.218429, 10.609889], [4.352328, 7.274881, 10.625742], [9.563571, -0.276166, 10.594468], [8.984685, 3.780286, 10.610321], [4.636334, 5.278797, 8.539731], [1.150331, 0.558401, 8.540221], [9.2449, 1.762211, 8.540194], [2.897414, 2.917907, 8.610604], [11.056318, 4.077535, 8.549577], [9.626907, -0.328923, 6.555531], [9.047174, 3.846004, 6.554379], [2.549387, 4.89594, 6.555409], [4.871683, 3.26422, 6.555871], [4.344979, 7.272814, 6.281226], [5.216147, 1.176679, 16.88076], [11.01151, 7.060732, 17.155065], [8.198548, 1.189458, 17.153913], [8.042357, 4.068862, 17.154943], [8.130358, 6.905731, 17.155405], [6.650149, 2.597915, 19.139728], [9.571279, -0.27096, 19.210138], [6.686728, 8.462918, 19.149111], [9.600811, 5.508705, 19.139265], [6.635424, -0.252923, 19.139755], [5.796937, 2.918851, 0.010571], [5.807419, 5.819818, 0.010355], [2.900185, 0.020306, 0.026208], [11.015715, 6.978409, 21.194002], [5.786455, 0.017884, 0.010787], [7.26575, 4.400801, 2.080482], [7.280475, 7.251638, 2.080455], [4.315089, 1.49001, 2.080945], [7.229172, -1.464203, 2.071099], [4.344621, 7.269675, 2.010072], [8.699752, 5.822036, 4.33945], [5.785541, 0.092984, 4.064805], [5.873543, 2.929853, 4.065267], [5.717351, 5.809258, 4.066297], [2.904389, -0.062017, 4.065145], [7.191525, 1.522574, 14.664679], [6.668389, 5.530965, 14.938984], [3.239153, 0.831963, 14.664339], [8.463981, 7.907839, 14.664801], [10.67379, 6.055243, 14.665831], [6.377034, 7.524982, 12.680479], [8.664645, 5.823712, 12.670633], [5.213421, 1.178276, 12.609606], [7.573531, -0.568559, 12.680016], [6.960504, 3.537782, 12.679989], [5.506684, -0.85444, 10.610105], [10.736279, 6.120961, 10.609889], [7.25486, 1.469817, 10.625742], [6.661039, 5.528898, 10.594468], [3.179621, 0.877754, 10.610321], [7.538866, -0.526267, 8.539731], [6.955395, 3.460933, 8.540221], [6.342368, 7.567275, 8.540194], [8.702478, 5.820439, 8.610604], [5.251254, 1.175003, 8.549577], [6.724375, 5.476141, 6.555531], [3.24211, 0.943472, 6.554379], [5.451919, -0.909124, 6.555409], [10.676747, 6.166752, 6.555871], [7.247511, 1.46775, 6.281226]]}}, {"cell": "Σ5(100) twist boundary with one Te", "site": "in place of one Ag, 0.1 Å from site 2, 12 neighbours at 3.01–3.19 Å and the next at 4.07", "energy_from_the_grain_eV": -0.528, "k_mesh": [4, 4, 2], "energy_eV": -759780.0899369757, "stress_GPa": [[0.5573, -0.0252, 0.006], [-0.0252, 0.5941, -0.0114], [0.006, -0.0114, -0.3258]], "total_site_moment_bohr_magnetons": 0.0, "start_made_by": "relaxation in the learned potential PET-OMat", "start_angstrom": {"symbols": ["Ag", "Ag", "Ag", "Ag", "Ag", "Ag", "Ag", "Ag", "Ag", "Ag", "Ag", "Ag", "Ag", "Ag", "Ag", "Ag", "Ag", "Ag", "Ag", "Ag", "Ag", "Ag", "Ag", "Ag", "Ag", "Ag", "Ag", "Ag", "Ag", "Ag", "Ag", "Ag", "Ag", "Ag", "Ag", "Ag", "Ag", "Ag", "Ag", "Ag", "Ag", "Ag", "Ag", "Ag", "Ag", "Ag", "Ag", "Ag", "Ag", "Ag", "Te", "Ag", "Ag", "Ag", "Ag", "Ag", "Ag", "Ag", "Ag", "Ag", "Ag", "Ag", "Ag", "Ag", "Ag", "Ag", "Ag", "Ag", "Ag", "Ag", "Ag", "Ag", "Ag", "Ag", "Ag", "Ag", "Ag", "Ag", "Ag", "Ag", "Ag", "Ag", "Ag", "Ag", "Ag", "Ag", "Ag", "Ag", "Ag", "Ag", "Ag", "Ag", "Ag", "Ag", "Ag", "Ag", "Ag", "Ag", "Ag", "Ag"], "cell": [[8.707596, -2.902532, 0.0], [2.902532, 8.707596, 0.0], [2.322026, 1.161013, 21.199068]], "positions": [[11.023271, 4.084483, 16.892145], [5.201064, 4.22666, 17.152173], [5.278896, 7.007214, 17.174531], [2.185055, 1.171413, 17.1577], [11.0354, 1.13288, 17.180498], [12.457283, 5.506581, 19.172939], [6.671836, 5.543421, 19.228075], [9.595918, 2.669184, 19.183239], [3.778174, 2.643559, 19.203521], [3.734534, 5.564967, 19.171542], [-0.00888, 0.030069, 0.039367], [8.710017, 0.028397, 0.044472], [8.710143, 2.931694, 0.055939], [5.218664, 4.090385, 21.221258], [2.882423, 5.827135, 0.045841], [1.467613, 1.509392, 2.103005], [10.188804, 1.454847, 2.103856], [10.124653, 4.403995, 2.104612], [4.329095, 4.349874, 2.09494], [7.250017, 1.473742, 2.031701], [2.897821, 2.925294, 4.351968], [2.884097, 5.910427, 4.0823], [11.686557, 5.845546, 4.080131], [8.62241, 0.015084, 4.080018], [8.712012, 2.848111, 4.075551], [4.28593, 7.309752, 14.66721], [9.569098, -0.273363, 14.936271], [9.042365, 3.744678, 14.669405], [11.35063, 2.099006, 14.667116], [4.880519, 3.223371, 14.598101], [9.291038, 1.7302, 12.655404], [2.849936, 2.926005, 12.645999], [11.01562, 4.07986, 12.604331], [4.656296, 5.246744, 12.654976], [12.750046, 6.426701, 12.657145], [11.306513, 2.049741, 10.592924], [4.929145, 3.218275, 10.60014], [4.346208, 7.270293, 10.609906], [9.560547, -0.279051, 10.579606], [8.986746, 3.780691, 10.592798], [4.634012, 5.276486, 8.533568], [1.14909, 0.554869, 8.535409], [9.241196, 1.758131, 8.534502], [2.896621, 2.915597, 8.609374], [11.056201, 4.075307, 8.536926], [9.625299, -0.334859, 6.561451], [9.043754, 3.844536, 6.560344], [2.545607, 4.889722, 6.557633], [4.868668, 3.258717, 6.562479], [4.346805, 7.273735, 6.285297], [5.217964, 1.183884, 16.765395], [11.017074, 7.044233, 17.177889], [8.259923, 1.205298, 17.1521], [8.067857, 4.075576, 17.17988], [8.142878, 6.852787, 17.153291], [6.683549, 2.628378, 19.203853], [9.573789, -0.262217, 19.229928], [6.661402, 8.448757, 19.216044], [9.60856, 5.513937, 19.172728], [6.660479, -0.274317, 19.202208], [5.805111, 2.933964, 0.044681], [5.807845, 5.823157, 0.038834], [2.905756, 0.0294, 0.05581], [11.024434, 6.982767, 21.227603], [5.795483, 0.023154, 0.03924], [7.269564, 4.411074, 2.10294], [7.285427, 7.25947, 2.102971], [4.32048, 1.500276, 2.103928], [7.233082, -1.454856, 2.094059], [4.346757, 7.279751, 2.030574], [8.70292, 5.828159, 4.353588], [5.788941, 0.103605, 4.079522], [5.87973, 2.941802, 4.081073], [5.718754, 5.820061, 4.078498], [2.909289, -0.05539, 4.076724], [7.262225, 1.505802, 14.594607], [6.667964, 5.530985, 14.934941], [3.162417, 0.84172, 14.598382], [8.445241, 7.83442, 14.593931], [10.683098, 6.055905, 14.672019], [6.365609, 7.515948, 12.654809], [8.674903, 5.809516, 12.646345], [5.209929, 1.177607, 12.593315], [7.57842, -0.578347, 12.65492], [6.967077, 3.544708, 12.655952], [5.503952, -0.85722, 10.601187], [10.736322, 6.116312, 10.592699], [7.254505, 1.468288, 10.617663], [6.658845, 5.526659, 10.57963], [3.175451, 0.875606, 10.600801], [7.533817, -0.527116, 8.535822], [6.9532, 3.456255, 8.538015], [6.339721, 7.565237, 8.537494], [8.699669, 5.820369, 8.606697], [5.249533, 1.171859, 8.550488], [6.72271, 5.469885, 6.559985], [3.24032, 0.943454, 6.560211], [5.444287, -0.9114, 6.55784], [10.671248, 6.16637, 6.559952], [7.245804, 1.466971, 6.286816]]}, "relaxed_by_dft_angstrom": {"symbols": ["Ag", "Ag", "Ag", "Ag", "Ag", "Ag", "Ag", "Ag", "Ag", "Ag", "Ag", "Ag", "Ag", "Ag", "Ag", "Ag", "Ag", "Ag", "Ag", "Ag", "Ag", "Ag", "Ag", "Ag", "Ag", "Ag", "Ag", "Ag", "Ag", "Ag", "Ag", "Ag", "Ag", "Ag", "Ag", "Ag", "Ag", "Ag", "Ag", "Ag", "Ag", "Ag", "Ag", "Ag", "Ag", "Ag", "Ag", "Ag", "Ag", "Ag", "Te", "Ag", "Ag", "Ag", "Ag", "Ag", "Ag", "Ag", "Ag", "Ag", "Ag", "Ag", "Ag", "Ag", "Ag", "Ag", "Ag", "Ag", "Ag", "Ag", "Ag", "Ag", "Ag", "Ag", "Ag", "Ag", "Ag", "Ag", "Ag", "Ag", "Ag", "Ag", "Ag", "Ag", "Ag", "Ag", "Ag", "Ag", "Ag", "Ag", "Ag", "Ag", "Ag", "Ag", "Ag", "Ag", "Ag", "Ag", "Ag", "Ag"], "cell": [[8.707596, -2.902532, 0.0], [2.902532, 8.707596, 0.0], [2.322026, 1.161013, 21.199068]], "positions": [[11.023077, 4.085743, 16.879287], [5.216257, 4.224204, 17.150862], [5.266862, 7.014168, 17.171736], [2.184615, 1.184632, 17.156013], [11.046352, 1.141855, 17.174388], [12.452145, 5.51288, 19.170501], [6.670978, 5.540856, 19.235085], [9.597486, 2.665428, 19.18752], [3.779296, 2.649685, 19.211291], [3.738914, 5.565331, 19.172677], [-0.009946, 0.036476, 0.045527], [8.714741, 0.029896, 0.051136], [8.710096, 2.931544, 0.054785], [5.22251, 4.090452, 21.232813], [2.877228, 5.831943, 0.050891], [1.469222, 1.508173, 2.110623], [10.19032, 1.458092, 2.107228], [10.121507, 4.40733, 2.106374], [4.328093, 4.349813, 2.101412], [7.255557, 1.468032, 2.033161], [2.896875, 2.929589, 4.355643], [2.88287, 5.909869, 4.085665], [11.68006, 5.842418, 4.080577], [8.627942, 0.011856, 4.085089], [8.715209, 2.848471, 4.078277], [4.289738, 7.300378, 14.658533], [9.569906, -0.274071, 14.930468], [9.038496, 3.75893, 14.660108], [11.337237, 2.101917, 14.656647], [4.862414, 3.223262, 14.604252], [9.283574, 1.735694, 12.65], [2.845396, 2.918951, 12.640798], [11.016456, 4.080226, 12.589498], [4.649818, 5.243726, 12.64673], [12.756793, 6.419897, 12.648274], [11.298207, 2.04589, 10.590971], [4.926244, 3.217645, 10.5962], [4.350316, 7.264808, 10.602956], [9.559548, -0.280192, 10.575292], [8.982726, 3.784363, 10.590061], [4.629023, 5.274755, 8.530591], [1.15379, 0.552866, 8.533838], [9.239455, 1.759608, 8.533338], [2.895454, 2.917062, 8.608394], [11.054525, 4.076912, 8.541422], [9.625271, -0.332454, 6.562074], [9.045135, 3.845375, 6.558271], [2.543869, 4.894972, 6.556975], [4.871623, 3.25982, 6.558711], [4.344388, 7.273939, 6.278681], [5.221003, 1.173335, 16.786194], [11.006275, 7.039887, 17.1687], [8.264557, 1.197183, 17.149343], [8.077711, 4.071401, 17.17492], [8.124232, 6.856466, 17.152752], [6.688039, 2.629882, 19.213557], [9.573281, -0.261052, 19.234473], [6.653689, 8.449784, 19.226864], [9.602254, 5.514701, 19.171832], [6.661306, -0.276758, 19.210516], [5.808705, 2.929745, 0.052446], [5.802289, 5.820624, 0.045945], [2.907666, 0.028535, 0.061393], [11.018295, 6.978829, 21.233853], [5.795302, 0.019978, 0.047045], [7.265913, 4.403051, 2.104178], [7.283784, 7.254065, 2.10962], [4.323489, 1.499043, 2.113953], [7.232953, -1.455486, 2.098127], [4.345411, 7.278962, 2.034948], [8.700821, 5.822393, 4.359726], [5.792207, 0.093839, 4.078109], [5.880529, 2.936657, 4.083403], [5.720903, 5.814293, 4.08211], [2.908, -0.055399, 4.078287], [7.259186, 1.520037, 14.603277], [6.66568, 5.529378, 14.929876], [3.167024, 0.831021, 14.602373], [8.458011, 7.833048, 14.596231], [10.696367, 6.057041, 14.659459], [6.371754, 7.511585, 12.650844], [8.67998, 5.813942, 12.634561], [5.211041, 1.177818, 12.599201], [7.582162, -0.56986, 12.65153], [6.957995, 3.546532, 12.654065], [5.506516, -0.854279, 10.597387], [10.743058, 6.121263, 10.589745], [7.2517, 1.471522, 10.610644], [6.657515, 5.524183, 10.575235], [3.179812, 0.872728, 10.595741], [7.533943, -0.527146, 8.532638], [6.953796, 3.460013, 8.534848], [6.342191, 7.562736, 8.536045], [8.702616, 5.822907, 8.60853], [5.250065, 1.174708, 8.548132], [6.721467, 5.474607, 6.560963], [3.243852, 0.942493, 6.555501], [5.449941, -0.906603, 6.556224], [10.67821, 6.164043, 6.559343], [7.247917, 1.471313, 6.281189]]}}, {"cell": "Σ5(100) twist boundary with one Te", "site": "in place of one Ag, 0.2 Å from site 1, with like sites only 2.71 Å apart, 10 neighbours at 2.76–3.22 Å and the next at 3.65", "energy_from_the_grain_eV": -0.463, "k_mesh": [4, 4, 2], "energy_eV": -759780.0298643921, "stress_GPa": [[0.4918, -0.0008, -0.0985], [-0.0008, 0.5566, 0.0815], [-0.0985, 0.0815, -0.2522]], "total_site_moment_bohr_magnetons": 0.0, "start_made_by": "relaxation in the learned potential PET-OMat", "start_angstrom": {"symbols": ["Ag", "Ag", "Te", "Ag", "Ag", "Ag", "Ag", "Ag", "Ag", "Ag", "Ag", "Ag", "Ag", "Ag", "Ag", "Ag", "Ag", "Ag", "Ag", "Ag", "Ag", "Ag", "Ag", "Ag", "Ag", "Ag", "Ag", "Ag", "Ag", "Ag", "Ag", "Ag", "Ag", "Ag", "Ag", "Ag", "Ag", "Ag", "Ag", "Ag", "Ag", "Ag", "Ag", "Ag", "Ag", "Ag", "Ag", "Ag", "Ag", "Ag", "Ag", "Ag", "Ag", "Ag", "Ag", "Ag", "Ag", "Ag", "Ag", "Ag", "Ag", "Ag", "Ag", "Ag", "Ag", "Ag", "Ag", "Ag", "Ag", "Ag", "Ag", "Ag", "Ag", "Ag", "Ag", "Ag", "Ag", "Ag", "Ag", "Ag", "Ag", "Ag", "Ag", "Ag", "Ag", "Ag", "Ag", "Ag", "Ag", "Ag", "Ag", "Ag", "Ag", "Ag", "Ag", "Ag", "Ag", "Ag", "Ag", "Ag"], "cell": [[8.707596, -2.902532, 0.0], [2.902532, 8.707596, 0.0], [2.322026, 1.161013, 21.199068]], "positions": [[10.895518, 4.064106, 16.858971], [5.248959, 4.032369, 17.221265], [5.4058, 6.990408, 17.045878], [2.340851, 1.24063, 17.191629], [11.067054, 1.10634, 17.153021], [12.518899, 5.506623, 19.206995], [6.768989, 5.466787, 19.248892], [9.632478, 2.617584, 19.17286], [3.840924, 2.59118, 19.197386], [3.766651, 5.523206, 19.174959], [0.0555, -0.00905, 0.040754], [8.763643, -0.002398, 0.045737], [8.767908, 2.896402, 0.051847], [5.267454, 4.048908, 21.219164], [2.9515, 5.791911, 0.04561], [1.51877, 1.468275, 2.104754], [10.236594, 1.421967, 2.102099], [10.173691, 4.368239, 2.111181], [4.382812, 4.305564, 2.090511], [7.299803, 1.44933, 2.03336], [2.915285, 2.903809, 4.349224], [2.946728, 5.870542, 4.066702], [11.725005, 5.812227, 4.089316], [8.664094, -0.01916, 4.067216], [8.772991, 2.809481, 4.098397], [4.158794, 7.394501, 14.614709], [9.527745, -0.264425, 14.930131], [9.001611, 3.772679, 14.630399], [11.271423, 2.111179, 14.633987], [4.808789, 3.195161, 14.67563], [9.214761, 1.750872, 12.655124], [2.807124, 2.969052, 12.639072], [10.95398, 4.129689, 12.594732], [4.611817, 5.271961, 12.673588], [12.683521, 6.493367, 12.666228], [11.257025, 2.091323, 10.597968], [4.879209, 3.256987, 10.598394], [4.29256, 7.314109, 10.620278], [9.507684, -0.239155, 10.57804], [8.932832, 3.819386, 10.600235], [4.580155, 5.312743, 8.536271], [1.095349, 0.590378, 8.542769], [9.194273, 1.798473, 8.54151], [2.855077, 2.958288, 8.606534], [11.006479, 4.116827, 8.541528], [9.586927, -0.294477, 6.576197], [8.986348, 3.881999, 6.56997], [2.486329, 4.930282, 6.550282], [4.830385, 3.303488, 6.544004], [4.320821, 7.285294, 6.291589], [5.28828, 1.164499, 16.887298], [11.136178, 7.016589, 17.185796], [8.230973, 1.127227, 17.158499], [8.056616, 3.96377, 17.163461], [8.345034, 6.800168, 17.082919], [6.707292, 2.532255, 19.186893], [9.629625, -0.279705, 19.244686], [6.793825, 8.444527, 19.186435], [9.671297, 5.459055, 19.164223], [6.707751, -0.311401, 19.154649], [5.855901, 2.880135, 0.040286], [5.871583, 5.779121, 0.036044], [2.96061, -0.021561, 0.054222], [11.074727, 6.949395, 21.226566], [5.84298, -0.016871, 0.045896], [7.323766, 4.3653, 2.105949], [7.334071, 7.218513, 2.101828], [4.362428, 1.458527, 2.103116], [7.287027, -1.49369, 2.086826], [4.401209, 7.248221, 2.033828], [8.720113, 5.807105, 4.350814], [5.847489, 0.063493, 4.065362], [5.916067, 2.904065, 4.089213], [5.762049, 5.781024, 4.068671], [2.968004, -0.096152, 4.095751], [7.16, 1.575965, 14.684698], [6.700608, 5.476585, 14.828918], [3.16596, 0.920581, 14.617231], [8.377725, 7.986455, 14.629942], [10.542933, 6.1292, 14.6914], [6.303639, 7.575043, 12.660817], [8.605316, 5.876384, 12.638348], [5.16393, 1.229541, 12.597366], [7.51307, -0.515596, 12.672871], [6.905661, 3.560515, 12.659498], [5.449255, -0.808275, 10.598338], [10.675511, 6.166616, 10.599603], [7.197376, 1.506276, 10.611057], [6.602333, 5.567004, 10.585332], [3.12233, 0.919983, 10.601861], [7.482797, -0.491496, 8.52877], [6.901562, 3.49375, 8.542169], [6.290388, 7.605657, 8.547611], [8.655713, 5.86051, 8.609733], [5.200305, 1.212024, 8.536492], [6.681088, 5.512942, 6.579393], [3.181117, 0.977171, 6.566432], [5.38746, -0.877906, 6.550492], [10.635093, 6.203574, 6.544502], [7.223096, 1.480623, 6.28849]]}, "relaxed_by_dft_angstrom": {"symbols": ["Ag", "Ag", "Te", "Ag", "Ag", "Ag", "Ag", "Ag", "Ag", "Ag", "Ag", "Ag", "Ag", "Ag", "Ag", "Ag", "Ag", "Ag", "Ag", "Ag", "Ag", "Ag", "Ag", "Ag", "Ag", "Ag", "Ag", "Ag", "Ag", "Ag", "Ag", "Ag", "Ag", "Ag", "Ag", "Ag", "Ag", "Ag", "Ag", "Ag", "Ag", "Ag", "Ag", "Ag", "Ag", "Ag", "Ag", "Ag", "Ag", "Ag", "Ag", "Ag", "Ag", "Ag", "Ag", "Ag", "Ag", "Ag", "Ag", "Ag", "Ag", "Ag", "Ag", "Ag", "Ag", "Ag", "Ag", "Ag", "Ag", "Ag", "Ag", "Ag", "Ag", "Ag", "Ag", "Ag", "Ag", "Ag", "Ag", "Ag", "Ag", "Ag", "Ag", "Ag", "Ag", "Ag", "Ag", "Ag", "Ag", "Ag", "Ag", "Ag", "Ag", "Ag", "Ag", "Ag", "Ag", "Ag", "Ag", "Ag"], "cell": [[8.707596, -2.902532, 0.0], [2.902532, 8.707596, 0.0], [2.322026, 1.161013, 21.199068]], "positions": [[10.895518, 4.064106, 16.858971], [5.248959, 4.032369, 17.221265], [5.4058, 6.990408, 17.045878], [2.340851, 1.24063, 17.191629], [11.067054, 1.10634, 17.153021], [12.518899, 5.506623, 19.206995], [6.768989, 5.466787, 19.248892], [9.632478, 2.617584, 19.17286], [3.840924, 2.59118, 19.197386], [3.766651, 5.523206, 19.174959], [0.0555, -0.00905, 0.040754], [8.763643, -0.002398, 0.045737], [8.767908, 2.896402, 0.051847], [5.267454, 4.048908, 21.219164], [2.9515, 5.791911, 0.04561], [1.51877, 1.468275, 2.104754], [10.236594, 1.421967, 2.102099], [10.173691, 4.368239, 2.111181], [4.382812, 4.305564, 2.090511], [7.299803, 1.44933, 2.03336], [2.915285, 2.903809, 4.349224], [2.946728, 5.870542, 4.066702], [11.725005, 5.812227, 4.089316], [8.664094, -0.01916, 4.067216], [8.772991, 2.809481, 4.098397], [4.158794, 7.394501, 14.614709], [9.527745, -0.264425, 14.930131], [9.001611, 3.772679, 14.630399], [11.271423, 2.111179, 14.633987], [4.808789, 3.195161, 14.67563], [9.214761, 1.750872, 12.655124], [2.807124, 2.969052, 12.639072], [10.95398, 4.129689, 12.594732], [4.611817, 5.271961, 12.673588], [12.683521, 6.493367, 12.666228], [11.257025, 2.091323, 10.597968], [4.879209, 3.256987, 10.598394], [4.29256, 7.314109, 10.620278], [9.507684, -0.239155, 10.57804], [8.932832, 3.819386, 10.600235], [4.580155, 5.312743, 8.536271], [1.095349, 0.590378, 8.542769], [9.194273, 1.798473, 8.54151], [2.855077, 2.958288, 8.606534], [11.006479, 4.116827, 8.541528], [9.586927, -0.294477, 6.576197], [8.986348, 3.881999, 6.56997], [2.486329, 4.930282, 6.550282], [4.830385, 3.303488, 6.544004], [4.320821, 7.285294, 6.291589], [5.28828, 1.164499, 16.887298], [11.136178, 7.016589, 17.185796], [8.230973, 1.127227, 17.158499], [8.056616, 3.96377, 17.163461], [8.345034, 6.800168, 17.082919], [6.707292, 2.532255, 19.186893], [9.629625, -0.279705, 19.244686], [6.793825, 8.444527, 19.186435], [9.671297, 5.459055, 19.164223], [6.707751, -0.311401, 19.154649], [5.855901, 2.880135, 0.040286], [5.871583, 5.779121, 0.036044], [2.96061, -0.021561, 0.054222], [11.074727, 6.949395, 21.226566], [5.84298, -0.016871, 0.045896], [7.323766, 4.3653, 2.105949], [7.334071, 7.218513, 2.101828], [4.362428, 1.458527, 2.103116], [7.287027, -1.49369, 2.086826], [4.401209, 7.248221, 2.033828], [8.720113, 5.807105, 4.350814], [5.847489, 0.063493, 4.065362], [5.916067, 2.904065, 4.089213], [5.762049, 5.781024, 4.068671], [2.968004, -0.096152, 4.095751], [7.16, 1.575965, 14.684698], [6.700608, 5.476585, 14.828918], [3.16596, 0.920581, 14.617231], [8.377725, 7.986455, 14.629942], [10.542933, 6.1292, 14.6914], [6.303639, 7.575043, 12.660817], [8.605316, 5.876384, 12.638348], [5.16393, 1.229541, 12.597366], [7.51307, -0.515596, 12.672871], [6.905661, 3.560515, 12.659498], [5.449255, -0.808275, 10.598338], [10.675511, 6.166616, 10.599603], [7.197376, 1.506276, 10.611057], [6.602333, 5.567004, 10.585332], [3.12233, 0.919983, 10.601861], [7.482797, -0.491496, 8.52877], [6.901562, 3.49375, 8.542169], [6.290388, 7.605657, 8.547611], [8.655713, 5.86051, 8.609733], [5.200305, 1.212024, 8.536492], [6.681088, 5.512942, 6.579393], [3.181117, 0.977171, 6.566432], [5.38746, -0.877906, 6.550492], [10.635093, 6.203574, 6.544502], [7.223096, 1.480623, 6.28849]]}}, {"cell": "Σ5(100) twist boundary with one Te", "site": "in place of one Ag, 0.1 Å from site 3, with like sites only 2.85 Å apart, 12 neighbours at 2.89–3.12 Å and the next at 3.96", "energy_from_the_grain_eV": -0.053, "k_mesh": [4, 4, 2], "energy_eV": -759779.6094462629, "stress_GPa": [[0.5279, -0.0545, -0.0563], [-0.0545, 0.5462, -0.0572], [-0.0563, -0.0572, -0.3961]], "total_site_moment_bohr_magnetons": 0.0, "start_made_by": "relaxation in the learned potential PET-OMat", "start_angstrom": {"symbols": ["Ag", "Ag", "Ag", "Ag", "Ag", "Ag", "Ag", "Ag", "Ag", "Ag", "Ag", "Ag", "Ag", "Ag", "Ag", "Ag", "Ag", "Ag", "Ag", "Ag", "Ag", "Ag", "Ag", "Ag", "Ag", "Ag", "Ag", "Ag", "Ag", "Ag", "Ag", "Ag", "Ag", "Ag", "Ag", "Ag", "Ag", "Ag", "Ag", "Ag", "Ag", "Te", "Ag", "Ag", "Ag", "Ag", "Ag", "Ag", "Ag", "Ag", "Ag", "Ag", "Ag", "Ag", "Ag", "Ag", "Ag", "Ag", "Ag", "Ag", "Ag", "Ag", "Ag", "Ag", "Ag", "Ag", "Ag", "Ag", "Ag", "Ag", "Ag", "Ag", "Ag", "Ag", "Ag", "Ag", "Ag", "Ag", "Ag", "Ag", "Ag", "Ag", "Ag", "Ag", "Ag", "Ag", "Ag", "Ag", "Ag", "Ag", "Ag", "Ag", "Ag", "Ag", "Ag", "Ag", "Ag", "Ag", "Ag", "Ag"], "cell": [[8.707596, -2.902532, 0.0], [2.902532, 8.707596, 0.0], [2.322026, 1.161013, 21.199068]], "positions": [[11.008679, 4.06429, 16.896845], [5.186813, 4.125239, 17.181965], [5.274514, 6.946331, 17.176623], [2.210499, 1.118001, 17.154629], [11.015306, 1.065974, 17.161524], [12.434873, 5.460857, 19.14796], [6.652045, 5.494523, 19.216915], [9.566939, 2.617019, 19.14955], [3.768538, 2.561944, 19.141365], [3.705804, 5.513059, 19.148908], [-0.030736, -0.029011, 0.012801], [8.684199, -0.029042, 0.007884], [8.674469, 2.877606, 0.021825], [5.18117, 4.033283, 21.188361], [2.859826, 5.780051, 0.00716], [1.433289, 1.457807, 2.070894], [10.145106, 1.403181, 2.070359], [10.084805, 4.341409, 2.058328], [4.299971, 4.292716, 2.05072], [7.218567, 1.413356, 2.000266], [2.860617, 2.925717, 4.295261], [2.84982, 5.853495, 4.028916], [11.647799, 5.77113, 4.016435], [8.565485, -0.060175, 4.059474], [8.676887, 2.793508, 4.062153], [4.311816, 7.383482, 14.695419], [9.575563, -0.249905, 14.963703], [9.071106, 3.783623, 14.684044], [11.393266, 2.138968, 14.701587], [4.89155, 3.193433, 14.677009], [9.301018, 1.761649, 12.723246], [2.880727, 2.972991, 12.697686], [11.043913, 4.110846, 12.642098], [4.702331, 5.283247, 12.720849], [12.790001, 6.488479, 12.709065], [11.336814, 2.085422, 10.644849], [4.969826, 3.278975, 10.644066], [4.389843, 7.284499, 10.6952], [9.582725, -0.201841, 10.635009], [9.001247, 3.820189, 10.651725], [4.685493, 5.34271, 8.569151], [1.187724, 0.543887, 8.416936], [9.251054, 1.814254, 8.555137], [2.977293, 3.023369, 8.60934], [11.009592, 4.057634, 8.578442], [9.650623, -0.199496, 6.513615], [9.044363, 3.869295, 6.531834], [2.572962, 4.952867, 6.560655], [4.942827, 3.42357, 6.523036], [4.361978, 7.185468, 6.173259], [5.202436, 1.163288, 16.898924], [10.993034, 7.026702, 17.178961], [8.17508, 1.139937, 17.182561], [8.012674, 4.018763, 17.156694], [8.113901, 6.870076, 17.159942], [6.626052, 2.55803, 19.15024], [9.555511, -0.313825, 19.218219], [6.665251, 8.424173, 19.14967], [9.575972, 5.463793, 19.13824], [6.608193, -0.295711, 19.147717], [5.772792, 2.872747, 0.006263], [5.785487, 5.7722, 0.006663], [2.872728, -0.025237, 0.023963], [10.988051, 6.931962, 21.188539], [5.75785, -0.028464, 0.005912], [7.236026, 4.348412, 2.079422], [7.247527, 7.194969, 2.074118], [4.279839, 1.438302, 2.061113], [7.196486, -1.507634, 2.051486], [4.33048, 7.216108, 1.999003], [8.678359, 5.792812, 4.308886], [5.739702, 0.04108, 4.04562], [5.82946, 2.84972, 4.037982], [5.69332, 5.721654, 4.069271], [2.869725, -0.111196, 4.0551], [7.213181, 1.576662, 14.70259], [6.678377, 5.556907, 14.959049], [3.264975, 0.887665, 14.679422], [8.490289, 7.947388, 14.701341], [10.697628, 6.092441, 14.675074], [6.40952, 7.577496, 12.714566], [8.681399, 5.870258, 12.708789], [5.253216, 1.224921, 12.645643], [7.594928, -0.517699, 12.710682], [6.988463, 3.579611, 12.709848], [5.543987, -0.798611, 10.641947], [10.725253, 6.158512, 10.675666], [7.280765, 1.526401, 10.652042], [6.699994, 5.574576, 10.6349], [3.247612, 0.951474, 10.666821], [7.517945, -0.444156, 8.55044], [6.989288, 3.535052, 8.554928], [6.455277, 7.604254, 8.580952], [8.726555, 5.856331, 8.627576], [5.294582, 1.275509, 8.557576], [6.779319, 5.572246, 6.558618], [3.428959, 1.085213, 6.426996], [5.483529, -0.837341, 6.573146], [10.607763, 6.227009, 6.461323], [7.238407, 1.507305, 6.278986]]}, "relaxed_by_dft_angstrom": {"symbols": ["Ag", "Ag", "Ag", "Ag", "Ag", "Ag", "Ag", "Ag", "Ag", "Ag", "Ag", "Ag", "Ag", "Ag", "Ag", "Ag", "Ag", "Ag", "Ag", "Ag", "Ag", "Ag", "Ag", "Ag", "Ag", "Ag", "Ag", "Ag", "Ag", "Ag", "Ag", "Ag", "Ag", "Ag", "Ag", "Ag", "Ag", "Ag", "Ag", "Ag", "Ag", "Te", "Ag", "Ag", "Ag", "Ag", "Ag", "Ag", "Ag", "Ag", "Ag", "Ag", "Ag", "Ag", "Ag", "Ag", "Ag", "Ag", "Ag", "Ag", "Ag", "Ag", "Ag", "Ag", "Ag", "Ag", "Ag", "Ag", "Ag", "Ag", "Ag", "Ag", "Ag", "Ag", "Ag", "Ag", "Ag", "Ag", "Ag", "Ag", "Ag", "Ag", "Ag", "Ag", "Ag", "Ag", "Ag", "Ag", "Ag", "Ag", "Ag", "Ag", "Ag", "Ag", "Ag", "Ag", "Ag", "Ag", "Ag", "Ag"], "cell": [[8.707596, -2.902532, 0.0], [2.902532, 8.707596, 0.0], [2.322026, 1.161013, 21.199068]], "positions": [[11.006569, 4.064959, 16.890003], [5.188021, 4.124398, 17.180046], [5.274101, 6.947251, 17.176405], [2.208147, 1.116411, 17.155542], [11.014385, 1.071483, 17.162792], [12.42844, 5.460696, 19.145848], [6.651492, 5.491439, 19.218273], [9.565077, 2.616273, 19.150456], [3.768729, 2.562416, 19.13961], [3.707899, 5.512677, 19.147569], [-0.031269, -0.029263, 0.010258], [8.686775, -0.028523, 0.006402], [8.672257, 2.877605, 0.015051], [5.180786, 4.034659, 21.189691], [2.85893, 5.779457, 0.004902], [1.438606, 1.456959, 2.066005], [10.14371, 1.409113, 2.067336], [10.086575, 4.340751, 2.051222], [4.29926, 4.294352, 2.047471], [7.218046, 1.415173, 1.992724], [2.864633, 2.930552, 4.294735], [2.85015, 5.857881, 4.031071], [11.647282, 5.777633, 4.011213], [8.571433, -0.053729, 4.048304], [8.675126, 2.803754, 4.058049], [4.317254, 7.382806, 14.70347], [9.571402, -0.248385, 14.975883], [9.068467, 3.776348, 14.6862], [11.392313, 2.135325, 14.707937], [4.891869, 3.201137, 14.681149], [9.298984, 1.758778, 12.729251], [2.879608, 2.97411, 12.70339], [11.048441, 4.108606, 12.647633], [4.703062, 5.286396, 12.731342], [12.78793, 6.490338, 12.724166], [11.338022, 2.08562, 10.648195], [4.967577, 3.277538, 10.649577], [4.394922, 7.284143, 10.703894], [9.577727, -0.203055, 10.646648], [9.00351, 3.821141, 10.655066], [4.684742, 5.337021, 8.565909], [1.190177, 0.540016, 8.423071], [9.251532, 1.812822, 8.555398], [2.970861, 3.023588, 8.615411], [11.012445, 4.058298, 8.585434], [9.643237, -0.202225, 6.500586], [9.04986, 3.862589, 6.527013], [2.577806, 4.952073, 6.558344], [4.947161, 3.408488, 6.525046], [4.363835, 7.189602, 6.160687], [5.203239, 1.168002, 16.894651], [10.988624, 7.029689, 17.177158], [8.172114, 1.14658, 17.178407], [8.018213, 4.021012, 17.154241], [8.110345, 6.876993, 17.161914], [6.625466, 2.561442, 19.150214], [9.554387, -0.31149, 19.219789], [6.662495, 8.422049, 19.153545], [9.572856, 5.466238, 19.133922], [6.609119, -0.293224, 19.147053], [5.772735, 2.872981, 0.003899], [5.784198, 5.769792, 0.003142], [2.874788, -0.024701, 0.019483], [10.986112, 6.930569, 21.186468], [5.757471, -0.027358, 0.00319], [7.234777, 4.34622, 2.071629], [7.246536, 7.192193, 2.065924], [4.286326, 1.43827, 2.05457], [7.197893, -1.506314, 2.039619], [4.330984, 7.216948, 1.991369], [8.680997, 5.790906, 4.304866], [5.744731, 0.031601, 4.036892], [5.829945, 2.850542, 4.037777], [5.6984, 5.722015, 4.06588], [2.877102, -0.108604, 4.048119], [7.210964, 1.576031, 14.703236], [6.684828, 5.55676, 14.96462], [3.264816, 0.891754, 14.689329], [8.491106, 7.945752, 14.709958], [10.694867, 6.089848, 14.684533], [6.413901, 7.580246, 12.723204], [8.68473, 5.865737, 12.715266], [5.250687, 1.227781, 12.65256], [7.589557, -0.520476, 12.717351], [6.986907, 3.577717, 12.711763], [5.543901, -0.799537, 10.645147], [10.726566, 6.156287, 10.682708], [7.281276, 1.526619, 10.655307], [6.697282, 5.57341, 10.64104], [3.244978, 0.949197, 10.679928], [7.514959, -0.442831, 8.546756], [6.99025, 3.537341, 8.556809], [6.45777, 7.598305, 8.582569], [8.72881, 5.856216, 8.629234], [5.289054, 1.274334, 8.5604], [6.777813, 5.567225, 6.551418], [3.418047, 1.082637, 6.42268], [5.479586, -0.835249, 6.563488], [10.605536, 6.22156, 6.453831], [7.242136, 1.505453, 6.26898]]}}], "run_times": ["r²SCAN equation of state in the DFT code (1 atoms): 14 s on 16 vCPUs (Intel Xeon).", "vibrations with the learned potential PET-OMat (108 atoms): 63 s on 16 vCPUs (Intel Xeon).", "search for sites, and vibrations, with the learned potential PET-OMat, 4 runs (88 to 108 atoms): 71 to 316 s each on 16 vCPUs (AMD EPYC).", "r²SCAN relaxation, 14 runs (88 to 108 atoms): 119 to 609 s each on 16 vCPUs (AMD EPYC, Intel Xeon).", "search for the boundary's structure with the learned potential PET-OMat, 3 runs (88 to 100 atoms): 48 to 56 s each on 16 vCPUs (Intel Xeon)."]}